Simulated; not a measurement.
{"material": "Ir in Ru at 900 K", "family": "solutes at the grain boundaries of liners, plugs and other chip metals", "design": {"metal": "Ru", "solute": "Ir", "kelvin": 900}, "subject": "A solute's segregation to high-angle grain boundaries of a metal", "method": "The DFT code: r²SCAN with PAW at 420 eV and Gaussian smearing of 0.2 eV, extrapolated to none, with spin where the host is Co, and a starting spin on solutes that may keep one. One solute lies in a crystal of 96 to 128 atoms, or at one of three high-angle boundaries in a periodic bicrystal of 80 to 112. The learned potential PET-OMat (or PET-MAD, for Ti, and for O and F in Co, Mo and W) picks up to four sites at each, and DFT relaxes them. The boundaries' widths, the harmonic vibrations and the thermal expansion come from such a potential. White and Coghlan's isotherm combines the sites. Each energy is corrected, from DFT's stress, for the strain that the cell would release if the grain could swell or the boundary widen. The boundary's stiffness is the potential's.", "check_against_measurements": {"summary": "No usable free energy of one solute was found measured in any of these metals, so the checks are on others. On fourteen pairs in Cu, Ni, Al, Pt and Nb, the change between two solutes was 0.28 eV off, against 0.46 for predicting no change, and on ten in Fe it was 0.55 against 0.35, mostly since P and S were 1.1 and 0.7 eV too strong, with nearly every large change in the right direction. The measured values were about 0.6 of ours, so the error grows with the strength. Four pairs in hcp metals were checked, which is too few for a verdict. Ca and Y in Mg (−0.37 and −0.25 eV) were near the −0.32 and −0.27 that we derived from single boundaries' profiles (Mouhib 2024, whose own value from the peak is about −0.16, and Robson 2016). Co and Cr in Zr were too strong by 1.2 and 0.5 eV, against tracer diffusion's −0.07 and 0 (Corvalán Moya 2007), and the cause is unchecked. In an as-grown Ru film, which needn't be at equilibrium, one impurity that segregates in our calculation wasn't enriched at the boundaries (Wang and co-workers). Nothing checks the deepest site or the added volume, and the clean boundaries' energies, which the reports print, failed a check against hot metals, by threefold in W and Mo.", "properties": {"free energy of segregation to the boundaries": {"bar": "unchecked", "least_change_taken_as_resolved": "0.7 eV"}}, "failed": {"a clean boundary's energy": "an error in a change of 0.60 in the logarithm, against a bar of 0.30 and 0.50 for predicting no change"}}, "limits": "Three ordered boundaries stand for a polycrystal's. The sites fill independently, so solutes neither attract nor repel one another, beyond their own images 5 to 10 Å away. Whether the solute would dissolve or precipitate isn't tested. A site is set aside if the boundary rebuilds around it and stays so without the solute. In the small cell one grain can slide about 1 Å towards a solute. Such sites are kept, and their number is rough. A solute with no preference comes out near −0.05 eV, since the sites that are counted can make several monolayers. The boundaries in Ti, hcp Co and Au include twins or other boundaries of low energy, since some that are more general rebuild in the potential. r²SCAN in the DFT code gives hcp Co a fault of −75 mJ/m², against a measured 27 (Korner 1983), and magnetises Pd, which is held nonmagnetic here. The causes are unchecked. A solute with spin starts from one state in each cell, and no lower one is sought. In test cells of non-magnetic metals, of which only Cu's had a grain boundary, other starts lowered none by more than 0.13 eV, except Co in Au (0.7 eV). At the twist boundaries of Ti and hcp Co, the k-mesh lacks some of the cell's symmetry along its long axis, which the DFT code may warn of. The effect wasn't measured.", "values": [{"property": "volume that one dissolved atom adds", "value": 0.677, "unit": "Å³"}, {"property": "free energy of segregation to the boundaries", "value": -0.118, "unit": "eV"}, {"property": "segregation energy at the deepest site that was calculated", "value": -0.123, "unit": "eV"}], "free_energy_of_segregation_eV_by_kelvin": {"400": -0.086, "500": -0.091, "600": -0.097, "700": -0.103, "800": -0.11, "900": -0.118}, "report": "Ru is hcp here, with a = 2.704 Å, c = 4.262 Å and a bulk modulus of 339 GPa.\nIn the grain, Ir (in place of one Ru, 12 neighbours at 2.65–2.71 Å and the next at 3.78) changes the volume by +0.68 Å³, or +5% of one Ru atom's. The learned potential PET-OMat relaxed that cell, and r²SCAN's forces on it were too small to ask for a further step.\nThe energy to move one Ir from the grain to each site, without vibrations, so that a negative one attracts it. The learned potential PET-OMat picked and first relaxed these sites, and r²SCAN in the DFT code relaxed them further wherever its forces asked for that. A site's number names a place in that clean boundary, and is the same for every solute in this metal. Its count can take in other sites that are nearly alike.\n  Σ7(21-30) tilt, clean 1.90 J/m² at 0 K:\n    -0.12 eV, counted as 6.6 sites/nm² (in place of one Ru, 0.0 Å from site 2, 10 neighbours at 2.59–2.81 Å and the next at 3.67)\n    -0.06 eV, counted as 6.6 sites/nm² (in place of one Ru, 0.0 Å from site 1, 10 neighbours at 2.44–2.69 Å and the next at 3.63)\n    -0.05 eV, counted as 6.6 sites/nm² (in place of one Ru, 0.0 Å from site 4, 11 neighbours at 2.60–2.75 Å and the next at 3.63)\n  (11-22) twin, clean 0.77 J/m² at 0 K:\n    -0.06 eV, counted as 8.5 sites/nm² (in place of one Ru, 0.0 Å from site 3, with like sites only 2.65 Å apart, 12 neighbours at 2.65–2.76 Å and the next at 3.80)\n    -0.02 eV, counted as 16.9 sites/nm² (in place of one Ru, 0.0 Å from site 1, with like sites only 2.50 Å apart, 11 neighbours at 2.53–2.75 Å and the next at 3.65)\n    +0.00 eV, counted as 42.3 sites/nm² (in place of one Ru, 0.0 Å from site 4, with like sites only 2.63 Å apart, 12 neighbours at 2.65–2.73 Å and the next at 3.73)\n  Σ7(0001) twist, clean 1.19 J/m² at 0 K:\n    -0.12 eV, counted as 4.5 sites/nm² (in place of one Ru, 0.1 Å from site 11, 12 neighbours at 2.67–2.77 Å and the next at 3.77)\n    -0.07 eV, counted as 4.5 sites/nm² (in place of one Ru, 0.0 Å from site 12, 12 neighbours at 2.63–2.85 Å and the next at 3.75)\n    -0.05 eV, counted as 4.5 sites/nm² (in place of one Ru, 0.1 Å from site 2, 10 neighbours at 2.46–2.74 Å and the next at 3.46)\nTo the three boundaries together, at 900 K and a quarter of a monolayer, the free energy of segregation is -0.12 eV. It would be -0.11 without the vibrations and thermal expansion, which are the learned potential's, on the structures that it relaxed.", "cells": [{"cell": "clean grain", "k_mesh": [5, 5, 5], "energy_eV": -565507.420461315, "stress_GPa": [[-0.1759, 0.0, -0.0], [0.0, -0.1759, -0.0], [-0.0, -0.0, -0.1115]], "total_site_moment_bohr_magnetons": 0.0, "start_made_by": "the ideal lattice", "start_angstrom": {"symbols": ["Ru", "Ru", "Ru", "Ru", "Ru", "Ru", "Ru", "Ru", "Ru", "Ru", "Ru", "Ru", "Ru", "Ru", "Ru", "Ru", "Ru", "Ru", "Ru", "Ru", "Ru", "Ru", "Ru", "Ru", "Ru", "Ru", "Ru", "Ru", "Ru", "Ru", "Ru", "Ru", "Ru", "Ru", "Ru", "Ru", "Ru", "Ru", "Ru", "Ru", "Ru", "Ru", "Ru", "Ru", "Ru", "Ru", "Ru", "Ru", "Ru", "Ru", "Ru", "Ru", "Ru", "Ru", "Ru", "Ru", "Ru", "Ru", "Ru", "Ru", "Ru", "Ru", "Ru", "Ru", "Ru", "Ru", "Ru", "Ru", "Ru", "Ru", "Ru", "Ru", "Ru", "Ru", "Ru", "Ru", "Ru", "Ru", "Ru", "Ru", "Ru", "Ru", "Ru", "Ru", "Ru", "Ru", "Ru", "Ru", "Ru", "Ru", "Ru", "Ru", "Ru", "Ru", "Ru", "Ru"], "cell": [[10.8148, 0.0, 0.0], [-5.4074, 9.365892, 0.0], [0.0, 0.0, 12.7848]], "positions": [[0.0, 0.0, 0.0], [0.0, 1.560982, 2.1308], [0.0, 0.0, 4.2616], [0.0, 1.560982, 6.3924], [0.0, 0.0, 8.5232], [0.0, 1.560982, 10.654], [-1.35185, 2.341473, 0.0], [-1.35185, 3.902455, 2.1308], [-1.35185, 2.341473, 4.2616], [-1.35185, 3.902455, 6.3924], [-1.35185, 2.341473, 8.5232], [-1.35185, 3.902455, 10.654], [-2.7037, 4.682946, 0.0], [-2.7037, 6.243928, 2.1308], [-2.7037, 4.682946, 4.2616], [-2.7037, 6.243928, 6.3924], [-2.7037, 4.682946, 8.5232], [-2.7037, 6.243928, 10.654], [-4.05555, 7.024419, 0.0], [-4.05555, 8.585401, 2.1308], [-4.05555, 7.024419, 4.2616], [-4.05555, 8.585401, 6.3924], [-4.05555, 7.024419, 8.5232], [-4.05555, 8.585401, 10.654], [2.7037, 0.0, 0.0], [2.7037, 1.560982, 2.1308], [2.7037, 0.0, 4.2616], [2.7037, 1.560982, 6.3924], [2.7037, 0.0, 8.5232], [2.7037, 1.560982, 10.654], [1.35185, 2.341473, 0.0], [1.35185, 3.902455, 2.1308], [1.35185, 2.341473, 4.2616], [1.35185, 3.902455, 6.3924], [1.35185, 2.341473, 8.5232], [1.35185, 3.902455, 10.654], [0.0, 4.682946, 0.0], [0.0, 6.243928, 2.1308], [0.0, 4.682946, 4.2616], [0.0, 6.243928, 6.3924], [0.0, 4.682946, 8.5232], [0.0, 6.243928, 10.654], [-1.35185, 7.024419, 0.0], [-1.35185, 8.585401, 2.1308], [-1.35185, 7.024419, 4.2616], [-1.35185, 8.585401, 6.3924], [-1.35185, 7.024419, 8.5232], [-1.35185, 8.585401, 10.654], [5.4074, 0.0, 0.0], [5.4074, 1.560982, 2.1308], [5.4074, 0.0, 4.2616], [5.4074, 1.560982, 6.3924], [5.4074, 0.0, 8.5232], [5.4074, 1.560982, 10.654], [4.05555, 2.341473, 0.0], [4.05555, 3.902455, 2.1308], [4.05555, 2.341473, 4.2616], [4.05555, 3.902455, 6.3924], [4.05555, 2.341473, 8.5232], [4.05555, 3.902455, 10.654], [2.7037, 4.682946, 0.0], [2.7037, 6.243928, 2.1308], [2.7037, 4.682946, 4.2616], [2.7037, 6.243928, 6.3924], [2.7037, 4.682946, 8.5232], [2.7037, 6.243928, 10.654], [1.35185, 7.024419, 0.0], [1.35185, 8.585401, 2.1308], [1.35185, 7.024419, 4.2616], [1.35185, 8.585401, 6.3924], [1.35185, 7.024419, 8.5232], [1.35185, 8.585401, 10.654], [8.1111, 0.0, 0.0], [8.1111, 1.560982, 2.1308], [8.1111, 0.0, 4.2616], [8.1111, 1.560982, 6.3924], [8.1111, 0.0, 8.5232], [8.1111, 1.560982, 10.654], [6.75925, 2.341473, 0.0], [6.75925, 3.902455, 2.1308], [6.75925, 2.341473, 4.2616], [6.75925, 3.902455, 6.3924], [6.75925, 2.341473, 8.5232], [6.75925, 3.902455, 10.654], [5.4074, 4.682946, 0.0], [5.4074, 6.243928, 2.1308], [5.4074, 4.682946, 4.2616], [5.4074, 6.243928, 6.3924], [5.4074, 4.682946, 8.5232], [5.4074, 6.243928, 10.654], [4.05555, 7.024419, 0.0], [4.05555, 8.585401, 2.1308], [4.05555, 7.024419, 4.2616], [4.05555, 8.585401, 6.3924], [4.05555, 7.024419, 8.5232], [4.05555, 8.585401, 10.654]]}, "relaxed_by_dft_angstrom": {"symbols": ["Ru", "Ru", "Ru", "Ru", "Ru", "Ru", "Ru", "Ru", "Ru", "Ru", "Ru", "Ru", "Ru", "Ru", "Ru", "Ru", "Ru", "Ru", "Ru", "Ru", "Ru", "Ru", "Ru", "Ru", "Ru", "Ru", "Ru", "Ru", "Ru", "Ru", "Ru", "Ru", "Ru", "Ru", "Ru", "Ru", "Ru", "Ru", "Ru", "Ru", "Ru", "Ru", "Ru", "Ru", "Ru", "Ru", "Ru", "Ru", "Ru", "Ru", "Ru", "Ru", "Ru", "Ru", "Ru", "Ru", "Ru", "Ru", "Ru", "Ru", "Ru", "Ru", "Ru", "Ru", "Ru", "Ru", "Ru", "Ru", "Ru", "Ru", "Ru", "Ru", "Ru", "Ru", "Ru", "Ru", "Ru", "Ru", "Ru", "Ru", "Ru", "Ru", "Ru", "Ru", "Ru", "Ru", "Ru", "Ru", "Ru", "Ru", "Ru", "Ru", "Ru", "Ru", "Ru", "Ru"], "cell": [[10.8148, 0.0, 0.0], [-5.4074, 9.365892, 0.0], [0.0, 0.0, 12.7848]], "positions": [[-0.0, -0.0, -0.0], [0.0, 1.560982, 2.1308], [-0.0, -0.0, 4.2616], [0.0, 1.560982, 6.3924], [-0.0, -0.0, 8.5232], [0.0, 1.560982, 10.654], [-1.35185, 2.341473, -0.0], [-1.35185, 3.902455, 2.1308], [-1.35185, 2.341473, 4.2616], [-1.35185, 3.902455, 6.3924], [-1.35185, 2.341473, 8.5232], [-1.35185, 3.902455, 10.654], [-2.7037, 4.682946, -0.0], [-2.7037, 6.243928, 2.1308], [-2.7037, 4.682946, 4.2616], [-2.7037, 6.243928, 6.3924], [-2.7037, 4.682946, 8.5232], [-2.7037, 6.243928, 10.654], [-4.05555, 7.024419, -0.0], [-4.05555, 8.585401, 2.1308], [-4.05555, 7.024419, 4.2616], [-4.05555, 8.585401, 6.3924], [-4.05555, 7.024419, 8.5232], [-4.05555, 8.585401, 10.654], [2.7037, -0.0, -0.0], [2.7037, 1.560982, 2.1308], [2.7037, -0.0, 4.2616], [2.7037, 1.560982, 6.3924], [2.7037, -0.0, 8.5232], [2.7037, 1.560982, 10.654], [1.35185, 2.341473, -0.0], [1.35185, 3.902455, 2.1308], [1.35185, 2.341473, 4.2616], [1.35185, 3.902455, 6.3924], [1.35185, 2.341473, 8.5232], [1.35185, 3.902455, 10.654], [-0.0, 4.682946, -0.0], [0.0, 6.243928, 2.1308], [-0.0, 4.682946, 4.2616], [0.0, 6.243928, 6.3924], [-0.0, 4.682946, 8.5232], [0.0, 6.243928, 10.654], [-1.35185, 7.024419, -0.0], [-1.35185, 8.585401, 2.1308], [-1.35185, 7.024419, 4.2616], [-1.35185, 8.585401, 6.3924], [-1.35185, 7.024419, 8.5232], [-1.35185, 8.585401, 10.654], [5.4074, -0.0, -0.0], [5.4074, 1.560982, 2.1308], [5.4074, -0.0, 4.2616], [5.4074, 1.560982, 6.3924], [5.4074, -0.0, 8.5232], [5.4074, 1.560982, 10.654], [4.05555, 2.341473, -0.0], [4.05555, 3.902455, 2.1308], [4.05555, 2.341473, 4.2616], [4.05555, 3.902455, 6.3924], [4.05555, 2.341473, 8.5232], [4.05555, 3.902455, 10.654], [2.7037, 4.682946, -0.0], [2.7037, 6.243928, 2.1308], [2.7037, 4.682946, 4.2616], [2.7037, 6.243928, 6.3924], [2.7037, 4.682946, 8.5232], [2.7037, 6.243928, 10.654], [1.35185, 7.024419, -0.0], [1.35185, 8.585401, 2.1308], [1.35185, 7.024419, 4.2616], [1.35185, 8.585401, 6.3924], [1.35185, 7.024419, 8.5232], [1.35185, 8.585401, 10.654], [8.1111, -0.0, -0.0], [8.1111, 1.560982, 2.1308], [8.1111, -0.0, 4.2616], [8.1111, 1.560982, 6.3924], [8.1111, -0.0, 8.5232], [8.1111, 1.560982, 10.654], [6.75925, 2.341473, -0.0], [6.75925, 3.902455, 2.1308], [6.75925, 2.341473, 4.2616], [6.75925, 3.902455, 6.3924], [6.75925, 2.341473, 8.5232], [6.75925, 3.902455, 10.654], [5.4074, 4.682946, -0.0], [5.4074, 6.243928, 2.1308], [5.4074, 4.682946, 4.2616], [5.4074, 6.243928, 6.3924], [5.4074, 4.682946, 8.5232], [5.4074, 6.243928, 10.654], [4.05555, 7.024419, -0.0], [4.05555, 8.585401, 2.1308], [4.05555, 7.024419, 4.2616], [4.05555, 8.585401, 6.3924], [4.05555, 7.024419, 8.5232], [4.05555, 8.585401, 10.654]]}}, {"cell": "grain with one Ir", "site": "in place of one Ru, 12 neighbours at 2.65–2.71 Å and the next at 3.78", "energy_from_the_grain_eV": 0.0, "k_mesh": [5, 5, 5], "energy_eV": -571565.6717816564, "stress_GPa": [[-0.3314, -0.0, -0.0], [-0.0, -0.3314, -0.0], [-0.0, -0.0, -0.3317]], "total_site_moment_bohr_magnetons": 0.0, "start_made_by": "relaxation in the learned potential PET-OMat", "start_angstrom": {"symbols": ["Ir", "Ru", "Ru", "Ru", "Ru", "Ru", "Ru", "Ru", "Ru", "Ru", "Ru", "Ru", "Ru", "Ru", "Ru", "Ru", "Ru", "Ru", "Ru", "Ru", "Ru", "Ru", "Ru", "Ru", "Ru", "Ru", "Ru", "Ru", "Ru", "Ru", "Ru", "Ru", "Ru", "Ru", "Ru", "Ru", "Ru", "Ru", "Ru", "Ru", "Ru", "Ru", "Ru", "Ru", "Ru", "Ru", "Ru", "Ru", "Ru", "Ru", "Ru", "Ru", "Ru", "Ru", "Ru", "Ru", "Ru", "Ru", "Ru", "Ru", "Ru", "Ru", "Ru", "Ru", "Ru", "Ru", "Ru", "Ru", "Ru", "Ru", "Ru", "Ru", "Ru", "Ru", "Ru", "Ru", "Ru", "Ru", "Ru", "Ru", "Ru", "Ru", "Ru", "Ru", "Ru", "Ru", "Ru", "Ru", "Ru", "Ru", "Ru", "Ru", "Ru", "Ru", "Ru", "Ru"], "cell": [[10.8148, 0.0, 0.0], [-5.4074, 9.365892, 0.0], [0.0, 0.0, 12.7848]], "positions": [[0.000944, 0.003896, 0.004883], [0.000944, 1.571226, 2.145687], [0.000944, 0.003896, 4.269236], [0.000944, 1.565513, 6.397283], [0.000944, 0.003896, 8.525331], [0.000944, 1.571226, 10.648879], [-1.353136, 2.350525, 0.004883], [-1.351379, 3.906867, 2.136175], [-1.35092, 2.346338, 4.266257], [-1.350757, 3.906409, 6.397283], [-1.35092, 2.346338, 8.52831], [-1.351379, 3.906867, 10.658392], [-2.702504, 4.686988, 0.004883], [-2.702546, 6.247156, 2.136175], [-2.702459, 4.687014, 4.266801], [-2.702632, 6.247925, 6.397283], [-2.702459, 4.687014, 8.527766], [-2.702546, 6.247156, 10.658392], [-4.051256, 7.023806, 0.004883], [-4.049108, 8.586123, 2.145687], [-4.053775, 7.027819, 4.266257], [-4.054056, 8.58898, 6.397283], [-4.053775, 7.027819, 8.52831], [-4.049108, 8.586123, 10.648879], [2.710224, 0.00325, 0.004883], [2.707203, 1.566356, 2.13799], [2.70549, 0.003425, 4.266257], [2.704803, 1.56497, 6.397283], [2.70549, 0.003425, 8.52831], [2.707203, 1.566356, 10.656576], [1.355024, 2.350525, 0.004883], [1.353268, 3.906867, 2.136175], [1.352809, 2.346338, 4.266257], [1.352645, 3.906409, 6.397283], [1.352809, 2.346338, 8.52831], [1.353268, 3.906867, 10.658392], [0.000944, 4.686814, 0.004883], [0.000944, 6.247824, 2.135343], [0.000944, 4.687546, 4.266304], [0.000944, 6.247824, 6.397283], [0.000944, 4.687546, 8.528262], [0.000944, 6.247824, 10.659223], [-1.350931, 7.02833, 0.004883], [-1.350222, 8.589449, 2.136175], [-1.350297, 7.027964, 4.266304], [-1.350931, 8.58914, 6.397283], [-1.350297, 7.027964, 8.528262], [-1.350222, 8.589449, 10.658392], [5.408344, 0.003605, 0.004883], [5.408344, 1.565364, 2.136734], [5.408344, 0.003553, 4.266801], [5.408344, 1.564773, 6.397283], [5.408344, 0.003553, 8.527766], [5.408344, 1.565364, 10.657833], [4.056968, 2.345643, 0.004883], [4.056915, 3.906109, 2.136734], [4.05647, 2.345355, 4.267285], [4.056403, 3.906404, 6.397283], [4.05647, 2.345355, 8.527281], [4.056915, 3.906109, 10.657833], [2.704392, 4.686988, 0.004883], [2.704434, 6.247156, 2.136175], [2.704347, 4.687014, 4.266801], [2.70452, 6.247925, 6.397283], [2.704347, 4.687014, 8.527766], [2.704434, 6.247156, 10.658392], [1.352819, 7.02833, 0.004883], [1.35211, 8.589449, 2.136175], [1.352185, 7.027964, 4.266304], [1.352819, 8.58914, 6.397283], [1.352185, 7.027964, 8.528262], [1.35211, 8.589449, 10.658392], [8.106464, 0.00325, 0.004883], [8.109485, 1.566356, 2.13799], [8.111198, 0.003425, 4.266257], [8.111886, 1.56497, 6.397283], [8.111198, 0.003425, 8.52831], [8.109485, 1.566356, 10.656576], [6.75972, 2.345643, 0.004883], [6.759773, 3.906109, 2.136734], [6.760219, 2.345355, 4.267285], [6.760285, 3.906404, 6.397283], [6.760219, 2.345355, 8.527281], [6.759773, 3.906109, 10.657833], [5.408344, 4.686295, 0.004883], [5.408344, 6.244869, 2.13799], [5.408344, 4.686871, 4.267285], [5.408344, 6.247641, 6.397283], [5.408344, 4.686871, 8.527281], [5.408344, 6.244869, 10.656576], [4.053144, 7.023806, 0.004883], [4.050997, 8.586123, 2.145687], [4.055663, 7.027819, 4.266257], [4.055945, 8.58898, 6.397283], [4.055663, 7.027819, 8.52831], [4.050997, 8.586123, 10.648879]]}, "relaxed_by_dft_angstrom": {"symbols": ["Ir", "Ru", "Ru", "Ru", "Ru", "Ru", "Ru", "Ru", "Ru", "Ru", "Ru", "Ru", "Ru", "Ru", "Ru", "Ru", "Ru", "Ru", "Ru", "Ru", "Ru", "Ru", "Ru", "Ru", "Ru", "Ru", "Ru", "Ru", "Ru", "Ru", "Ru", "Ru", "Ru", "Ru", "Ru", "Ru", "Ru", "Ru", "Ru", "Ru", "Ru", "Ru", "Ru", "Ru", "Ru", "Ru", "Ru", "Ru", "Ru", "Ru", "Ru", "Ru", "Ru", "Ru", "Ru", "Ru", "Ru", "Ru", "Ru", "Ru", "Ru", "Ru", "Ru", "Ru", "Ru", "Ru", "Ru", "Ru", "Ru", "Ru", "Ru", "Ru", "Ru", "Ru", "Ru", "Ru", "Ru", "Ru", "Ru", "Ru", "Ru", "Ru", "Ru", "Ru", "Ru", "Ru", "Ru", "Ru", "Ru", "Ru", "Ru", "Ru", "Ru", "Ru", "Ru", "Ru"], "cell": [[10.8148, 0.0, 0.0], [-5.4074, 9.365892, 0.0], [0.0, 0.0, 12.7848]], "positions": [[0.000944, 0.003896, 0.004883], [0.000944, 1.571226, 2.145687], [0.000944, 0.003896, 4.269236], [0.000944, 1.565513, 6.397283], [0.000944, 0.003896, 8.525331], [0.000944, 1.571226, 10.648879], [-1.353136, 2.350525, 0.004883], [-1.351379, 3.906867, 2.136175], [-1.35092, 2.346338, 4.266257], [-1.350757, 3.906409, 6.397283], [-1.35092, 2.346338, 8.52831], [-1.351379, 3.906867, 10.658392], [-2.702504, 4.686988, 0.004883], [-2.702546, 6.247156, 2.136175], [-2.702459, 4.687014, 4.266801], [-2.702632, 6.247925, 6.397283], [-2.702459, 4.687014, 8.527766], [-2.702546, 6.247156, 10.658392], [-4.051256, 7.023806, 0.004883], [-4.049108, 8.586123, 2.145687], [-4.053775, 7.027819, 4.266257], [-4.054056, 8.58898, 6.397283], [-4.053775, 7.027819, 8.52831], [-4.049108, 8.586123, 10.648879], [2.710224, 0.00325, 0.004883], [2.707203, 1.566356, 2.13799], [2.70549, 0.003425, 4.266257], [2.704803, 1.56497, 6.397283], [2.70549, 0.003425, 8.52831], [2.707203, 1.566356, 10.656576], [1.355024, 2.350525, 0.004883], [1.353268, 3.906867, 2.136175], [1.352809, 2.346338, 4.266257], [1.352645, 3.906409, 6.397283], [1.352809, 2.346338, 8.52831], [1.353268, 3.906867, 10.658392], [0.000944, 4.686814, 0.004883], [0.000944, 6.247824, 2.135343], [0.000944, 4.687546, 4.266304], [0.000944, 6.247824, 6.397283], [0.000944, 4.687546, 8.528262], [0.000944, 6.247824, 10.659223], [-1.350931, 7.02833, 0.004883], [-1.350222, 8.589449, 2.136175], [-1.350297, 7.027964, 4.266304], [-1.350931, 8.58914, 6.397283], [-1.350297, 7.027964, 8.528262], [-1.350222, 8.589449, 10.658392], [5.408344, 0.003605, 0.004883], [5.408344, 1.565364, 2.136734], [5.408344, 0.003553, 4.266801], [5.408344, 1.564773, 6.397283], [5.408344, 0.003553, 8.527766], [5.408344, 1.565364, 10.657833], [4.056968, 2.345643, 0.004883], [4.056915, 3.906108, 2.136734], [4.056469, 2.345355, 4.267285], [4.056403, 3.906404, 6.397283], [4.056469, 2.345355, 8.527281], [4.056915, 3.906108, 10.657833], [2.704392, 4.686988, 0.004883], [2.704434, 6.247156, 2.136175], [2.704347, 4.687014, 4.266801], [2.70452, 6.247925, 6.397283], [2.704347, 4.687014, 8.527766], [2.704434, 6.247156, 10.658392], [1.352819, 7.02833, 0.004883], [1.35211, 8.589449, 2.136175], [1.352185, 7.027964, 4.266304], [1.352819, 8.58914, 6.397283], [1.352185, 7.027964, 8.528262], [1.35211, 8.589449, 10.658392], [8.106464, 0.00325, 0.004883], [8.109485, 1.566356, 2.13799], [8.111198, 0.003425, 4.266257], [8.111885, 1.56497, 6.397283], [8.111198, 0.003425, 8.52831], [8.109485, 1.566356, 10.656576], [6.75972, 2.345643, 0.004883], [6.759773, 3.906108, 2.136734], [6.760219, 2.345355, 4.267285], [6.760285, 3.906404, 6.397283], [6.760219, 2.345355, 8.527281], [6.759773, 3.906108, 10.657833], [5.408344, 4.686295, 0.004883], [5.408344, 6.244869, 2.13799], [5.408344, 4.686871, 4.267285], [5.408344, 6.247641, 6.397283], [5.408344, 4.686871, 8.527281], [5.408344, 6.244869, 10.656576], [4.053144, 7.023806, 0.004883], [4.050997, 8.586123, 2.145687], [4.055663, 7.027819, 4.266257], [4.055945, 8.58898, 6.397283], [4.055663, 7.027819, 8.52831], [4.050997, 8.586123, 10.648879]]}}, {"cell": "clean Σ7(21-30) tilt boundary", "k_mesh": [4, 5, 2], "energy_eV": -518367.3519199305, "stress_GPa": [[-1.9468, 0.0, -0.1943], [0.0, -1.3993, 0.0], [-0.1943, 0.0, 0.2941]], "total_site_moment_bohr_magnetons": 0.0, "start_made_by": "relaxation in the learned potential PET-OMat", "start_angstrom": {"symbols": ["Ru", "Ru", "Ru", "Ru", "Ru", "Ru", "Ru", "Ru", "Ru", "Ru", "Ru", "Ru", "Ru", "Ru", "Ru", "Ru", "Ru", "Ru", "Ru", "Ru", "Ru", "Ru", "Ru", "Ru", "Ru", "Ru", "Ru", "Ru", "Ru", "Ru", "Ru", "Ru", "Ru", "Ru", "Ru", "Ru", "Ru", "Ru", "Ru", "Ru", "Ru", "Ru", "Ru", "Ru", "Ru", "Ru", "Ru", "Ru", "Ru", "Ru", "Ru", "Ru", "Ru", "Ru", "Ru", "Ru", "Ru", "Ru", "Ru", "Ru", "Ru", "Ru", "Ru", "Ru", "Ru", "Ru", "Ru", "Ru", "Ru", "Ru", "Ru", "Ru", "Ru", "Ru", "Ru", "Ru", "Ru", "Ru", "Ru", "Ru", "Ru", "Ru", "Ru", "Ru", "Ru", "Ru", "Ru", "Ru"], "cell": [[8.5232, 0.0, 0.0], [0.0, 7.153318, 0.0], [1.70464, 0.0, 19.963102]], "positions": [[2.776011, 2.467743, 15.39918], [4.81435, 0.773659, 15.719902], [2.808859, 4.809463, 16.422258], [4.910156, 3.308868, 16.615351], [2.728512, 0.270566, 17.133561], [4.891483, 5.930057, 17.470215], [2.756211, 2.788362, 18.078582], [4.881137, 1.284975, 18.338855], [2.767071, 5.379304, 18.95498], [4.892705, 3.832356, 19.229319], [2.755168, 0.773532, 19.828741], [3.191268, 6.391709, 0.158224], [1.053731, 3.332886, 0.757645], [3.179365, 1.785938, 1.031984], [1.065299, 5.880266, 1.648109], [3.190225, 4.376879, 1.908382], [1.054953, 1.235184, 2.516749], [3.217925, 6.894676, 2.853404], [1.03628, 3.856374, 3.371614], [3.137577, 2.355778, 3.564706], [1.132086, 6.391582, 4.267062], [3.170425, 4.697498, 4.587784], [1.891945, 6.044402, 14.569336], [4.115206, 4.350318, 14.248614], [1.859097, 1.232805, 13.546257], [4.0194, 6.885527, 13.353165], [1.939445, 3.847225, 12.834955], [4.038073, 2.353398, 12.4983], [1.911745, 6.365021, 11.889934], [4.048419, 4.861634, 11.62966], [1.900885, 1.802645, 11.013536], [4.036851, 0.255697, 10.739197], [1.912788, 4.350191, 10.139775], [4.033648, 2.81505, 9.847189], [1.909585, 6.909545, 9.247768], [4.045551, 5.362597, 8.973429], [1.898017, 2.303607, 8.357304], [4.034691, 0.800221, 8.097031], [1.908363, 4.811843, 7.488664], [4.006992, 3.318017, 7.15201], [1.927036, 0.279715, 6.6338], [4.087339, 5.932437, 6.440707], [1.83123, 2.814923, 5.738351], [4.054491, 1.120839, 5.417629], [7.037611, 2.467743, 15.39918], [9.07595, 0.773659, 15.719902], [7.070459, 4.809463, 16.422258], [9.171756, 3.308868, 16.615351], [6.990112, 0.270566, 17.133561], [9.153083, 5.930057, 17.470215], [7.017811, 2.788362, 18.078582], [9.142737, 1.284975, 18.338855], [7.028671, 5.379304, 18.95498], [9.154305, 3.832356, 19.229319], [7.016768, 0.773532, 19.828741], [7.452868, 6.391709, 0.158224], [5.315331, 3.332886, 0.757645], [7.440965, 1.785938, 1.031984], [5.326899, 5.880266, 1.648109], [7.451825, 4.376879, 1.908382], [5.316553, 1.235184, 2.516749], [7.479525, 6.894676, 2.853404], [5.29788, 3.856374, 3.371614], [7.399177, 2.355778, 3.564706], [5.393686, 6.391582, 4.267062], [7.432025, 4.697498, 4.587784], [6.153545, 6.044402, 14.569336], [8.376806, 4.350318, 14.248614], [6.120697, 1.232805, 13.546257], [8.281, 6.885527, 13.353165], [6.201045, 3.847225, 12.834955], [8.299673, 2.353398, 12.4983], [6.173345, 6.365021, 11.889934], [8.310019, 4.861634, 11.62966], [6.162485, 1.802645, 11.013536], [8.298451, 0.255697, 10.739197], [6.174388, 4.350191, 10.139775], [8.295248, 2.81505, 9.847189], [6.171185, 6.909545, 9.247768], [8.307151, 5.362597, 8.973429], [6.159617, 2.303607, 8.357304], [8.296291, 0.800221, 8.097031], [6.169963, 4.811843, 7.488664], [8.268592, 3.318017, 7.15201], [6.188636, 0.279715, 6.6338], [8.348939, 5.932437, 6.440707], [6.09283, 2.814923, 5.738351], [8.316091, 1.120839, 5.417629]]}, "relaxed_by_dft_angstrom": {"symbols": ["Ru", "Ru", "Ru", "Ru", "Ru", "Ru", "Ru", "Ru", "Ru", "Ru", "Ru", "Ru", "Ru", "Ru", "Ru", "Ru", "Ru", "Ru", "Ru", "Ru", "Ru", "Ru", "Ru", "Ru", "Ru", "Ru", "Ru", "Ru", "Ru", "Ru", "Ru", "Ru", "Ru", "Ru", "Ru", "Ru", "Ru", "Ru", "Ru", "Ru", "Ru", "Ru", "Ru", "Ru", "Ru", "Ru", "Ru", "Ru", "Ru", "Ru", "Ru", "Ru", "Ru", "Ru", "Ru", "Ru", "Ru", "Ru", "Ru", "Ru", "Ru", "Ru", "Ru", "Ru", "Ru", "Ru", "Ru", "Ru", "Ru", "Ru", "Ru", "Ru", "Ru", "Ru", "Ru", "Ru", "Ru", "Ru", "Ru", "Ru", "Ru", "Ru", "Ru", "Ru", "Ru", "Ru", "Ru", "Ru"], "cell": [[8.5232, 0.0, 0.0], [0.0, 7.153318, 0.0], [1.70464, 0.0, 19.963102]], "positions": [[2.792939, 2.470579, 15.385663], [4.820038, 0.774963, 15.722525], [2.79721, 4.809615, 16.422747], [4.915034, 3.316141, 16.624051], [2.727698, 0.266132, 17.116726], [4.895806, 5.927528, 17.459346], [2.752251, 2.7919, 18.072593], [4.882865, 1.288611, 18.333454], [2.772863, 5.387952, 18.953972], [4.893718, 3.840813, 19.221853], [2.755332, 0.76991, 19.826138], [3.191104, 6.395331, 0.160826], [1.052719, 3.324428, 0.765111], [3.173573, 1.777289, 1.032992], [1.063571, 5.87663, 1.65351], [3.194185, 4.373341, 1.914371], [1.05063, 1.237713, 2.527618], [3.218738, 6.89911, 2.870238], [1.031402, 3.849101, 3.362913], [3.149226, 2.355627, 3.564217], [1.126398, 6.390279, 4.264439], [3.153497, 4.694662, 4.601301], [1.875017, 6.047238, 14.582852], [4.109518, 4.351622, 14.24599], [1.870746, 1.232956, 13.545768], [4.014522, 6.8928, 13.344464], [1.940258, 3.842791, 12.851789], [4.03375, 2.350869, 12.509169], [1.915705, 6.368559, 11.895922], [4.046691, 4.86527, 11.635061], [1.895093, 1.811293, 11.014543], [4.035839, 0.264154, 10.746662], [1.912624, 4.346569, 10.142377], [4.033812, 2.818672, 9.844587], [1.910598, 6.901087, 9.240302], [4.051343, 5.353948, 8.972421], [1.899745, 2.299971, 8.351903], [4.030731, 0.796682, 8.091042], [1.912686, 4.814372, 7.477795], [4.006178, 3.322451, 7.135175], [1.931914, 0.272442, 6.6425], [4.07569, 5.932286, 6.441196], [1.836918, 2.81362, 5.740974], [4.071419, 1.118003, 5.404112], [7.054539, 2.470579, 15.385663], [9.081638, 0.774963, 15.722525], [7.05881, 4.809615, 16.422747], [9.176634, 3.316141, 16.624051], [6.989298, 0.266132, 17.116726], [9.157406, 5.927528, 17.459346], [7.013851, 2.7919, 18.072593], [9.144465, 1.288611, 18.333454], [7.034463, 5.387952, 18.953972], [9.155318, 3.840813, 19.221853], [7.016932, 0.76991, 19.826138], [7.452704, 6.395331, 0.160826], [5.314319, 3.324428, 0.765111], [7.435173, 1.777289, 1.032992], [5.325171, 5.87663, 1.65351], [7.455785, 4.373341, 1.914371], [5.31223, 1.237713, 2.527618], [7.480338, 6.89911, 2.870238], [5.293002, 3.849101, 3.362913], [7.410826, 2.355627, 3.564217], [5.387998, 6.390279, 4.264439], [7.415097, 4.694662, 4.601301], [6.136617, 6.047238, 14.582852], [8.371118, 4.351622, 14.24599], [6.132346, 1.232956, 13.545768], [8.276122, 6.8928, 13.344464], [6.201858, 3.842791, 12.851789], [8.29535, 2.350869, 12.509169], [6.177305, 6.368559, 11.895922], [8.308291, 4.86527, 11.635061], [6.156693, 1.811293, 11.014543], [8.297439, 0.264154, 10.746662], [6.174224, 4.346569, 10.142377], [8.295412, 2.818672, 9.844587], [6.172198, 6.901087, 9.240302], [8.312943, 5.353948, 8.972421], [6.161345, 2.299971, 8.351903], [8.292331, 0.796682, 8.091042], [6.174286, 4.814372, 7.477795], [8.267778, 3.322451, 7.135175], [6.193514, 0.272442, 6.6425], [8.33729, 5.932286, 6.441196], [6.098518, 2.81362, 5.740974], [8.333019, 1.118003, 5.404112]]}}, {"cell": "Σ7(21-30) tilt boundary with one Ir", "site": "in place of one Ru, 0.0 Å from site 2, 10 neighbours at 2.59–2.81 Å and the next at 3.67", "energy_from_the_grain_eV": -0.123, "k_mesh": [4, 5, 2], "energy_eV": -524425.7251725269, "stress_GPa": [[-2.0546, 0.0108, -0.0636], [0.0108, -1.4849, 0.0112], [-0.0636, 0.0112, -0.106]], "total_site_moment_bohr_magnetons": 0.0, "start_made_by": "relaxation in the learned potential PET-OMat", "start_angstrom": {"symbols": ["Ru", "Ru", "Ru", "Ru", "Ru", "Ru", "Ru", "Ru", "Ru", "Ru", "Ru", "Ru", "Ru", "Ru", "Ru", "Ru", "Ru", "Ru", "Ru", "Ru", "Ru", "Ru", "Ru", "Ru", "Ru", "Ru", "Ru", "Ru", "Ru", "Ru", "Ru", "Ru", "Ru", "Ru", "Ru", "Ru", "Ru", "Ru", "Ru", "Ru", "Ru", "Ru", "Ir", "Ru", "Ru", "Ru", "Ru", "Ru", "Ru", "Ru", "Ru", "Ru", "Ru", "Ru", "Ru", "Ru", "Ru", "Ru", "Ru", "Ru", "Ru", "Ru", "Ru", "Ru", "Ru", "Ru", "Ru", "Ru", "Ru", "Ru", "Ru", "Ru", "Ru", "Ru", "Ru", "Ru", "Ru", "Ru", "Ru", "Ru", "Ru", "Ru", "Ru", "Ru", "Ru", "Ru", "Ru", "Ru"], "cell": [[8.5232, 0.0, 0.0], [0.0, 7.153318, 0.0], [1.70464, 0.0, 19.963102]], "positions": [[2.796183, 2.47326, 15.389592], [4.821688, 0.78049, 15.728314], [2.801687, 4.812183, 16.427643], [4.919284, 3.32042, 16.627724], [2.731305, 0.269348, 17.121155], [4.900657, 5.931086, 17.462734], [2.756661, 2.795179, 18.074981], [4.887533, 1.293122, 18.336103], [2.777404, 5.391447, 18.957675], [4.898474, 3.844386, 19.224586], [2.760618, 0.774279, 19.829525], [3.195644, 6.399369, 0.16479], [1.057525, 3.327526, 0.768501], [3.17975, 1.781504, 1.033867], [1.068947, 5.879022, 1.658313], [3.200784, 4.376484, 1.912505], [1.057445, 1.238249, 2.525345], [3.22443, 6.900504, 2.875023], [1.039171, 3.852125, 3.366123], [3.163999, 2.360476, 3.561395], [1.128699, 6.397903, 4.269094], [3.168031, 4.70749, 4.592228], [1.870227, 6.049096, 14.591428], [4.106545, 4.355535, 14.251505], [1.866648, 1.234351, 13.552848], [4.009652, 6.894987, 13.352898], [1.935912, 3.843161, 12.859623], [4.029209, 2.352407, 12.519032], [1.910699, 6.370136, 11.904252], [4.041826, 4.866314, 11.643564], [1.889933, 1.815399, 11.022188], [4.029871, 0.265626, 10.755411], [1.906743, 4.348354, 10.150547], [4.02865, 2.819457, 9.853881], [1.904404, 6.898282, 9.246669], [4.047723, 5.356935, 8.98207], [1.893476, 2.299256, 8.363994], [4.026981, 0.79609, 8.101614], [1.906011, 4.824212, 7.496289], [4.008579, 3.327054, 7.153381], [1.922773, 0.266164, 6.652786], [4.06887, 5.929152, 6.448229], [1.838334, 2.80923, 5.742615], [4.064808, 1.114247, 5.411854], [7.058191, 2.473279, 15.389077], [9.083409, 0.780434, 15.728847], [7.063551, 4.812329, 16.427384], [9.180904, 3.320304, 16.628494], [6.993104, 0.269478, 17.12092], [9.1624, 5.931014, 17.463137], [7.018529, 2.795318, 18.074538], [9.149182, 1.29287, 18.337744], [7.039396, 5.391505, 18.957278], [9.16076, 3.844425, 19.22521], [7.02184, 0.773306, 19.828785], [7.458102, 6.398637, 0.165484], [5.320637, 3.327829, 0.765525], [7.440354, 1.780536, 1.035939], [5.331367, 5.880397, 1.655526], [7.46227, 4.375577, 1.917081], [5.318685, 1.240728, 2.527134], [7.485123, 6.901396, 2.874577], [5.301529, 3.853388, 3.361446], [7.415071, 2.357208, 3.569593], [5.389649, 6.39799, 4.270821], [7.417244, 4.698999, 4.602899], [6.131748, 6.049243, 14.591315], [8.368738, 4.355314, 14.251445], [6.128718, 1.234429, 13.551999], [8.271644, 6.894746, 13.352938], [6.1976, 3.84349, 12.860451], [8.291351, 2.352422, 12.518609], [6.172361, 6.370455, 11.904626], [8.303511, 4.866365, 11.643378], [6.151324, 1.813456, 11.02264], [8.292741, 0.266015, 10.755005], [6.168553, 4.347842, 10.152568], [8.289159, 2.819878, 9.853481], [6.166193, 6.903342, 9.249065], [8.304528, 5.357249, 8.981686], [6.155589, 2.301623, 8.360698], [8.282686, 0.796919, 8.101045], [6.167823, 4.81778, 7.489185], [8.257531, 3.327986, 7.151302], [6.184855, 0.2738, 6.647894], [8.326529, 5.933949, 6.446735], [6.095425, 2.820271, 5.745049], [8.325209, 1.118523, 5.413188]]}, "relaxed_by_dft_angstrom": {"symbols": ["Ru", "Ru", "Ru", "Ru", "Ru", "Ru", "Ru", "Ru", "Ru", "Ru", "Ru", "Ru", "Ru", "Ru", "Ru", "Ru", "Ru", "Ru", "Ru", "Ru", "Ru", "Ru", "Ru", "Ru", "Ru", "Ru", "Ru", "Ru", "Ru", "Ru", "Ru", "Ru", "Ru", "Ru", "Ru", "Ru", "Ru", "Ru", "Ru", "Ru", "Ru", "Ru", "Ir", "Ru", "Ru", "Ru", "Ru", "Ru", "Ru", "Ru", "Ru", "Ru", "Ru", "Ru", "Ru", "Ru", "Ru", "Ru", "Ru", "Ru", "Ru", "Ru", "Ru", "Ru", "Ru", "Ru", "Ru", "Ru", "Ru", "Ru", "Ru", "Ru", "Ru", "Ru", "Ru", "Ru", "Ru", "Ru", "Ru", "Ru", "Ru", "Ru", "Ru", "Ru", "Ru", "Ru", "Ru", "Ru"], "cell": [[8.5232, 0.0, 0.0], [0.0, 7.153318, 0.0], [1.70464, 0.0, 19.963102]], "positions": [[2.793198, 2.472956, 15.391753], [4.822107, 0.779295, 15.728541], [2.80204, 4.812634, 16.429098], [4.917244, 3.319016, 16.62655], [2.731513, 0.269052, 17.120254], [4.899714, 5.93149, 17.461753], [2.756636, 2.794703, 18.076578], [4.8877, 1.292548, 18.335023], [2.779318, 5.391875, 18.957731], [4.897963, 3.843604, 19.223652], [2.760906, 0.773944, 19.829155], [3.196457, 6.39857, 0.164032], [1.058949, 3.327016, 0.768093], [3.178031, 1.78075, 1.03207], [1.069532, 5.876907, 1.659098], [3.201416, 4.376114, 1.910518], [1.058136, 1.237253, 2.521742], [3.223865, 6.899579, 2.873402], [1.041758, 3.84921, 3.370548], [3.166075, 2.358367, 3.556562], [1.128371, 6.397204, 4.268946], [3.179003, 4.704803, 4.584468], [1.874437, 6.048856, 14.589164], [4.106773, 4.356121, 14.251674], [1.865163, 1.235537, 13.553148], [4.011811, 6.895296, 13.353094], [1.936101, 3.844923, 12.858792], [4.029784, 2.354437, 12.52044], [1.91129, 6.371794, 11.904177], [4.040988, 4.86909, 11.644444], [1.888473, 1.81682, 11.024745], [4.030345, 0.266587, 10.755277], [1.906547, 4.349067, 10.15153], [4.028946, 2.818059, 9.853527], [1.903546, 6.8979, 9.247997], [4.048049, 5.357578, 8.983035], [1.891749, 2.300271, 8.367435], [4.02545, 0.795345, 8.105558], [1.902962, 4.818431, 7.502985], [4.010456, 3.324902, 7.158668], [1.921419, 0.267538, 6.653396], [4.066049, 5.929079, 6.449115], [1.843033, 2.813975, 5.746882], [4.056413, 1.113343, 5.417842], [7.055333, 2.472915, 15.390756], [9.083784, 0.779085, 15.729381], [7.06404, 4.812781, 16.42827], [9.178812, 3.318633, 16.627616], [6.993332, 0.269051, 17.119803], [9.161414, 5.931346, 17.462568], [7.018108, 2.795038, 18.07545], [9.14962, 1.29242, 18.336951], [7.041266, 5.392008, 18.956611], [9.160597, 3.843673, 19.225094], [7.021865, 0.77368, 19.828128], [7.458906, 6.397819, 0.165356], [5.322371, 3.327406, 0.763292], [7.440495, 1.780906, 1.033541], [5.331993, 5.879289, 1.654972], [7.463876, 4.375695, 1.917065], [5.31917, 1.240674, 2.520557], [7.485219, 6.900853, 2.872075], [5.303305, 3.853327, 3.358626], [7.413909, 2.356668, 3.566095], [5.388976, 6.401704, 4.269498], [7.41942, 4.700066, 4.598373], [6.135707, 6.049363, 14.589097], [8.369284, 4.355299, 14.251166], [6.127891, 1.234973, 13.551969], [8.274066, 6.894984, 13.352965], [6.19767, 3.845493, 12.860097], [8.291177, 2.354298, 12.518472], [6.172771, 6.371174, 11.904132], [8.30255, 4.869106, 11.643996], [6.149994, 1.815042, 11.024089], [8.293227, 0.266257, 10.754286], [6.168501, 4.348905, 10.152741], [8.289038, 2.819048, 9.853503], [6.165055, 6.903997, 9.249529], [8.304419, 5.358201, 8.982889], [6.154989, 2.301036, 8.362559], [8.282739, 0.795918, 8.104585], [6.16544, 4.817972, 7.491517], [8.253373, 3.327338, 7.151245], [6.182273, 0.274874, 6.647425], [8.327798, 5.933232, 6.448503], [6.094352, 2.821277, 5.744643], [8.321067, 1.118677, 5.413655]]}}, {"cell": "Σ7(21-30) tilt boundary with one Ir", "site": "in place of one Ru, 0.0 Å from site 1, 10 neighbours at 2.44–2.69 Å and the next at 3.63", "energy_from_the_grain_eV": -0.057, "k_mesh": [4, 5, 2], "energy_eV": -524425.6580373768, "stress_GPa": [[-2.1451, -0.0235, -0.1299], [-0.0235, -1.5899, 0.0603], [-0.1299, 0.0603, -0.1792]], "total_site_moment_bohr_magnetons": 0.0, "start_made_by": "relaxation in the learned potential PET-OMat", "start_angstrom": {"symbols": ["Ru", "Ru", "Ir", "Ru", "Ru", "Ru", "Ru", "Ru", "Ru", "Ru", "Ru", "Ru", "Ru", "Ru", "Ru", "Ru", "Ru", "Ru", "Ru", "Ru", "Ru", "Ru", "Ru", "Ru", "Ru", "Ru", "Ru", "Ru", "Ru", "Ru", "Ru", "Ru", "Ru", "Ru", "Ru", "Ru", "Ru", "Ru", "Ru", "Ru", "Ru", "Ru", "Ru", "Ru", "Ru", "Ru", "Ru", "Ru", "Ru", "Ru", "Ru", "Ru", "Ru", "Ru", "Ru", "Ru", "Ru", "Ru", "Ru", "Ru", "Ru", "Ru", "Ru", "Ru", "Ru", "Ru", "Ru", "Ru", "Ru", "Ru", "Ru", "Ru", "Ru", "Ru", "Ru", "Ru", "Ru", "Ru", "Ru", "Ru", "Ru", "Ru", "Ru", "Ru", "Ru", "Ru", "Ru", "Ru"], "cell": [[8.5232, 0.0, 0.0], [0.0, 7.153318, 0.0], [1.70464, 0.0, 19.963102]], "positions": [[2.794966, 2.460816, 15.387705], [4.824219, 0.777514, 15.727942], [2.794038, 4.807276, 16.444839], [4.922869, 3.312347, 16.630574], [2.729037, 0.264092, 17.122831], [4.906802, 5.932252, 17.46932], [2.753045, 2.779005, 18.084357], [4.88627, 1.287253, 18.342079], [2.773981, 5.391598, 18.97632], [4.897388, 3.837738, 19.233262], [2.75671, 0.768777, 19.83412], [3.193866, 6.396021, 0.172431], [1.053725, 3.322629, 0.77414], [3.175331, 1.776775, 1.041221], [1.064829, 5.874493, 1.662249], [3.196309, 4.371754, 1.921896], [1.052458, 1.235847, 2.534834], [3.219911, 6.897976, 2.879691], [1.032553, 3.849871, 3.369598], [3.148287, 2.355328, 3.570799], [1.12857, 6.391182, 4.274585], [3.155224, 4.694927, 4.609379], [1.871931, 6.060905, 14.568695], [4.105204, 4.355969, 14.248478], [1.867364, 1.239636, 13.546629], [4.016381, 6.901864, 13.345754], [1.93526, 3.850099, 12.849172], [4.032527, 2.358335, 12.512804], [1.914183, 6.376191, 11.897729], [4.046297, 4.87116, 11.6405], [1.894001, 1.817466, 11.016436], [4.034243, 0.269989, 10.749305], [1.911616, 4.353826, 10.1459], [4.032221, 2.82534, 9.849091], [1.909346, 6.90748, 9.241335], [4.049876, 5.359993, 8.975309], [1.898921, 2.306413, 8.355388], [4.029647, 0.804122, 8.095119], [1.912042, 4.821078, 7.480832], [4.005406, 3.328281, 7.140291], [1.931522, 0.278394, 6.646224], [4.073486, 5.93858, 6.44637], [1.836807, 2.817677, 5.746938], [4.073137, 1.12266, 5.409978], [7.052508, 2.471698, 15.392577], [9.077436, 0.77008, 15.728944], [7.06066, 4.811973, 16.425382], [9.169807, 3.309326, 16.625603], [6.991758, 0.266925, 17.128164], [9.154042, 5.928351, 17.474401], [7.015982, 2.790547, 18.079456], [9.144751, 1.286653, 18.341393], [7.035274, 5.386848, 18.963856], [9.154672, 3.837975, 19.232798], [7.018441, 0.769834, 19.835414], [7.45244, 6.395623, 0.172646], [5.315377, 3.323704, 0.772773], [7.435808, 1.77637, 1.041576], [5.326692, 5.876642, 1.662234], [7.456468, 4.371591, 1.921592], [5.313933, 1.236358, 2.536728], [7.482549, 6.898036, 2.880121], [5.294252, 3.849302, 3.369802], [7.410406, 2.355438, 3.570913], [5.389278, 6.390797, 4.272798], [7.416747, 4.694983, 4.609336], [6.14017, 6.053123, 14.584521], [8.364944, 4.354535, 14.246804], [6.132485, 1.240322, 13.548914], [8.274923, 6.900336, 13.344918], [6.198429, 3.848995, 12.853939], [8.29401, 2.357474, 12.509917], [6.175732, 6.375918, 11.89737], [8.306027, 4.871321, 11.636602], [6.154425, 1.817349, 11.016879], [8.296128, 0.270672, 10.748544], [6.172064, 4.353068, 10.145946], [8.293729, 2.825391, 9.84846], [6.170462, 6.907447, 9.242913], [8.311838, 5.359793, 8.975555], [6.16035, 2.306396, 8.355653], [8.291213, 0.804035, 8.095246], [6.173712, 4.820887, 7.481646], [8.267048, 3.328157, 7.140062], [6.193153, 0.278421, 6.646541], [8.334299, 5.938806, 6.446754], [6.098168, 2.817943, 5.747106], [8.33451, 1.122983, 5.410372]]}, "relaxed_by_dft_angstrom": {"symbols": ["Ru", "Ru", "Ir", "Ru", "Ru", "Ru", "Ru", "Ru", "Ru", "Ru", "Ru", "Ru", "Ru", "Ru", "Ru", "Ru", "Ru", "Ru", "Ru", "Ru", "Ru", "Ru", "Ru", "Ru", "Ru", "Ru", "Ru", "Ru", "Ru", "Ru", "Ru", "Ru", "Ru", "Ru", "Ru", "Ru", "Ru", "Ru", "Ru", "Ru", "Ru", "Ru", "Ru", "Ru", "Ru", "Ru", "Ru", "Ru", "Ru", "Ru", "Ru", "Ru", "Ru", "Ru", "Ru", "Ru", "Ru", "Ru", "Ru", "Ru", "Ru", "Ru", "Ru", "Ru", "Ru", "Ru", "Ru", "Ru", "Ru", "Ru", "Ru", "Ru", "Ru", "Ru", "Ru", "Ru", "Ru", "Ru", "Ru", "Ru", "Ru", "Ru", "Ru", "Ru", "Ru", "Ru", "Ru", "Ru"], "cell": [[8.5232, 0.0, 0.0], [0.0, 7.153318, 0.0], [1.70464, 0.0, 19.963102]], "positions": [[2.787548, 2.465478, 15.389272], [4.82391, 0.777272, 15.728827], [2.79276, 4.812087, 16.44319], [4.915259, 3.314167, 16.631692], [2.72712, 0.265467, 17.124218], [4.904447, 5.935581, 17.475017], [2.749776, 2.780998, 18.086714], [4.883519, 1.289493, 18.341306], [2.77414, 5.392628, 18.977764], [4.894342, 3.839264, 19.235275], [2.755021, 0.77113, 19.834596], [3.19231, 6.396033, 0.173307], [1.052644, 3.324817, 0.774523], [3.172295, 1.777606, 1.042105], [1.063106, 5.874769, 1.662863], [3.19486, 4.373272, 1.921974], [1.051166, 1.236101, 2.535282], [3.218688, 6.897981, 2.879388], [1.033277, 3.850847, 3.370891], [3.147719, 2.355836, 3.570568], [1.127936, 6.391995, 4.273518], [3.157541, 4.695058, 4.606735], [1.881195, 6.06151, 14.557569], [4.109988, 4.353826, 14.245083], [1.870359, 1.239288, 13.545841], [4.020458, 6.899769, 13.34537], [1.938108, 3.85155, 12.848914], [4.036124, 2.35917, 12.507611], [1.917432, 6.376184, 11.894009], [4.049574, 4.870695, 11.63838], [1.894789, 1.816627, 11.015233], [4.036977, 0.269546, 10.746645], [1.91355, 4.353781, 10.145874], [4.033461, 2.823877, 9.847303], [1.909776, 6.906563, 9.241057], [4.052864, 5.358393, 8.97512], [1.900218, 2.304247, 8.355278], [4.030608, 0.802016, 8.095286], [1.912183, 4.818044, 7.480918], [4.006261, 3.326444, 7.138743], [1.93054, 0.277216, 6.646501], [4.075656, 5.936592, 6.447326], [1.83627, 2.817059, 5.747175], [4.069305, 1.121164, 5.411027], [7.048078, 2.472417, 15.395937], [9.077452, 0.763245, 15.730309], [7.05951, 4.814194, 16.429258], [9.165444, 3.306715, 16.628092], [6.988945, 0.268398, 17.128397], [9.148819, 5.931396, 17.485415], [7.013046, 2.790973, 18.080955], [9.141787, 1.287314, 18.341738], [7.033859, 5.388567, 18.967623], [9.151264, 3.837911, 19.234445], [7.016302, 0.771932, 19.835171], [7.451579, 6.39525, 0.17314], [5.31417, 3.325147, 0.773006], [7.433534, 1.776781, 1.042641], [5.325119, 5.876357, 1.662923], [7.455707, 4.37307, 1.921847], [5.312785, 1.236965, 2.537487], [7.480582, 6.898101, 2.880854], [5.295106, 3.849868, 3.37105], [7.410424, 2.355725, 3.570724], [5.388312, 6.390926, 4.272109], [7.419306, 4.695038, 4.606339], [6.146408, 6.052676, 14.58009], [8.365854, 4.354194, 14.246445], [6.132522, 1.240394, 13.547417], [8.279832, 6.901135, 13.343692], [6.202181, 3.849901, 12.853603], [8.297629, 2.357409, 12.5072], [6.177614, 6.37562, 11.895755], [8.308646, 4.872433, 11.637165], [6.155855, 1.817069, 11.016013], [8.298244, 0.270542, 10.747034], [6.175034, 4.352438, 10.14579], [8.295248, 2.823701, 9.846721], [6.171265, 6.906434, 9.243451], [8.314566, 5.358779, 8.975388], [6.16174, 2.304128, 8.355798], [8.291888, 0.802158, 8.095429], [6.174007, 4.81804, 7.481716], [8.267763, 3.32626, 7.139105], [6.191913, 0.277092, 6.646834], [8.33629, 5.936603, 6.447098], [6.097815, 2.817107, 5.747107], [8.330385, 1.121513, 5.412025]]}}, {"cell": "Σ7(21-30) tilt boundary with one Ir", "site": "in place of one Ru, 0.0 Å from site 4, 11 neighbours at 2.60–2.75 Å and the next at 3.63", "energy_from_the_grain_eV": -0.054, "k_mesh": [4, 5, 2], "energy_eV": -524425.6570418193, "stress_GPa": [[-2.1304, 0.0008, -0.0696], [0.0008, -1.5246, 0.0179], [-0.0696, 0.0179, 0.0115]], "total_site_moment_bohr_magnetons": 0.0, "start_made_by": "relaxation in the learned potential PET-OMat", "start_angstrom": {"symbols": ["Ru", "Ru", "Ru", "Ru", "Ru", "Ru", "Ru", "Ru", "Ru", "Ru", "Ru", "Ru", "Ru", "Ru", "Ru", "Ru", "Ru", "Ru", "Ru", "Ru", "Ru", "Ru", "Ru", "Ru", "Ru", "Ru", "Ru", "Ru", "Ru", "Ru", "Ru", "Ru", "Ru", "Ru", "Ru", "Ru", "Ru", "Ru", "Ru", "Ru", "Ir", "Ru", "Ru", "Ru", "Ru", "Ru", "Ru", "Ru", "Ru", "Ru", "Ru", "Ru", "Ru", "Ru", "Ru", "Ru", "Ru", "Ru", "Ru", "Ru", "Ru", "Ru", "Ru", "Ru", "Ru", "Ru", "Ru", "Ru", "Ru", "Ru", "Ru", "Ru", "Ru", "Ru", "Ru", "Ru", "Ru", "Ru", "Ru", "Ru", "Ru", "Ru", "Ru", "Ru", "Ru", "Ru", "Ru", "Ru"], "cell": [[8.5232, 0.0, 0.0], [0.0, 7.153318, 0.0], [1.70464, 0.0, 19.963102]], "positions": [[2.794532, 2.472698, 15.390347], [4.820423, 0.779055, 15.728743], [2.799201, 4.810897, 16.428207], [4.917089, 3.318834, 16.629337], [2.729121, 0.268216, 17.121757], [4.898275, 5.929523, 17.463834], [2.7541, 2.793605, 18.076615], [4.88468, 1.291108, 18.338336], [2.774627, 5.389243, 18.957467], [4.895537, 3.84266, 19.226207], [2.757124, 0.771401, 19.830633], [3.192576, 6.396565, 0.166048], [1.054509, 3.325616, 0.769414], [3.175868, 1.77841, 1.036576], [1.06608, 5.878293, 1.659712], [3.196749, 4.37395, 1.918066], [1.053733, 1.239022, 2.528988], [3.221248, 6.899488, 2.874789], [1.033807, 3.851393, 3.367683], [3.150435, 2.357316, 3.565906], [1.124112, 6.391142, 4.267108], [3.158751, 4.69312, 4.603632], [1.873549, 6.050188, 14.591542], [4.107929, 4.355702, 14.252383], [1.869449, 1.235713, 13.551758], [4.011861, 6.895148, 13.351814], [1.938597, 3.845766, 12.858233], [4.03242, 2.354314, 12.518181], [1.913949, 6.374085, 11.898858], [4.04511, 4.867382, 11.641342], [1.893387, 1.81501, 11.021721], [4.035073, 0.267645, 10.755539], [1.910268, 4.346243, 10.146574], [4.033627, 2.822674, 9.853978], [1.908309, 6.9024, 9.256299], [4.051742, 5.355392, 8.980897], [1.89875, 2.313711, 8.363795], [4.034876, 0.801532, 8.100806], [1.909204, 4.817176, 7.481824], [4.008872, 3.330139, 7.145673], [1.926846, 0.27431, 6.63886], [4.07824, 5.934262, 6.446504], [1.83848, 2.820648, 5.744674], [4.081186, 1.12376, 5.404307], [7.056535, 2.473155, 15.39036], [9.082182, 0.779364, 15.728499], [7.060874, 4.81117, 16.427984], [9.178794, 3.318953, 16.629523], [6.990823, 0.26841, 17.121942], [9.159664, 5.929605, 17.463701], [7.015795, 2.793708, 18.076302], [9.146322, 1.29111, 18.338499], [7.036205, 5.38933, 18.958428], [9.15747, 3.84266, 19.226231], [7.018616, 0.771105, 19.830263], [7.454936, 6.396595, 0.166233], [5.316189, 3.325647, 0.768185], [7.436679, 1.77817, 1.036799], [5.327462, 5.878075, 1.65764], [7.458054, 4.37415, 1.916716], [5.314202, 1.237995, 2.532256], [7.482903, 6.899338, 2.873854], [5.296429, 3.850579, 3.365032], [7.410171, 2.355443, 3.567705], [5.391324, 6.391565, 4.269467], [7.4165, 4.694362, 4.604969], [6.13464, 6.050383, 14.590747], [8.370964, 4.355677, 14.252368], [6.130884, 1.235511, 13.552483], [8.274916, 6.895046, 13.352071], [6.200236, 3.845396, 12.86043], [8.293802, 2.354293, 12.518039], [6.175366, 6.371629, 11.904209], [8.306938, 4.867437, 11.641537], [6.15469, 1.814947, 11.023257], [8.294154, 0.267575, 10.755892], [6.17217, 4.349462, 10.150693], [8.291808, 2.822614, 9.853789], [6.169593, 6.905655, 9.249476], [8.308296, 5.35584, 8.981629], [6.160099, 2.304182, 8.360383], [8.283586, 0.801536, 8.102269], [6.172179, 4.817758, 7.485216], [8.263955, 3.328186, 7.144227], [6.190052, 0.276124, 6.648782], [8.321412, 5.93396, 6.445864], [6.098072, 2.818541, 5.746078], [8.318656, 1.126367, 5.410638]]}, "relaxed_by_dft_angstrom": {"symbols": ["Ru", "Ru", "Ru", "Ru", "Ru", "Ru", "Ru", "Ru", "Ru", "Ru", "Ru", "Ru", "Ru", "Ru", "Ru", "Ru", "Ru", "Ru", "Ru", "Ru", "Ru", "Ru", "Ru", "Ru", "Ru", "Ru", "Ru", "Ru", "Ru", "Ru", "Ru", "Ru", "Ru", "Ru", "Ru", "Ru", "Ru", "Ru", "Ru", "Ru", "Ir", "Ru", "Ru", "Ru", "Ru", "Ru", "Ru", "Ru", "Ru", "Ru", "Ru", "Ru", "Ru", "Ru", "Ru", "Ru", "Ru", "Ru", "Ru", "Ru", "Ru", "Ru", "Ru", "Ru", "Ru", "Ru", "Ru", "Ru", "Ru", "Ru", "Ru", "Ru", "Ru", "Ru", "Ru", "Ru", "Ru", "Ru", "Ru", "Ru", "Ru", "Ru", "Ru", "Ru", "Ru", "Ru", "Ru", "Ru"], "cell": [[8.5232, 0.0, 0.0], [0.0, 7.153318, 0.0], [1.70464, 0.0, 19.963102]], "positions": [[2.790655, 2.474253, 15.392965], [4.820715, 0.778661, 15.728891], [2.799877, 4.813666, 16.429427], [4.914931, 3.319419, 16.628488], [2.729593, 0.270615, 17.121789], [4.897674, 5.932287, 17.464175], [2.754387, 2.795637, 18.07787], [4.885724, 1.293566, 18.337541], [2.777103, 5.39203, 18.957397], [4.895897, 3.844476, 19.226202], [2.758103, 0.774135, 19.829737], [3.194423, 6.398783, 0.165463], [1.056973, 3.32825, 0.767659], [3.175815, 1.780698, 1.035955], [1.067975, 5.880789, 1.659359], [3.198911, 4.377769, 1.916193], [1.055782, 1.240499, 2.527124], [3.223763, 6.901249, 2.873664], [1.037827, 3.853494, 3.365905], [3.154946, 2.360131, 3.564242], [1.127205, 6.393767, 4.265781], [3.162417, 4.694939, 4.599633], [1.877713, 6.049086, 14.588555], [4.108496, 4.354544, 14.251653], [1.869464, 1.235528, 13.55207], [4.013824, 6.893672, 13.352084], [1.938306, 3.84618, 12.858824], [4.032328, 2.354573, 12.518002], [1.913599, 6.373971, 11.898277], [4.044088, 4.868009, 11.641932], [1.891108, 1.813871, 11.023386], [4.034082, 0.265615, 10.754833], [1.90915, 4.34506, 10.146254], [4.031432, 2.819859, 9.852972], [1.906767, 6.899946, 9.257665], [4.051839, 5.353057, 8.982469], [1.895792, 2.309383, 8.363925], [4.033225, 0.79831, 8.103652], [1.907213, 4.808478, 7.487839], [4.005321, 3.324395, 7.143453], [1.921775, 0.272533, 6.637178], [4.078433, 5.927949, 6.448026], [1.834864, 2.820715, 5.742274], [4.069973, 1.116702, 5.405984], [7.052684, 2.474238, 15.392829], [9.082819, 0.779093, 15.728508], [7.061303, 4.813535, 16.429284], [9.176368, 3.319625, 16.62882], [6.991285, 0.270423, 17.121847], [9.158896, 5.932334, 17.463693], [7.015833, 2.795708, 18.077932], [9.147271, 1.293351, 18.337751], [7.038623, 5.392477, 18.95814], [9.157536, 3.844344, 19.226049], [7.019957, 0.774365, 19.829976], [7.456417, 6.398613, 0.165251], [5.318685, 3.328052, 0.767942], [7.437675, 1.780796, 1.036376], [5.329642, 5.880573, 1.657104], [7.460366, 4.377909, 1.914379], [5.316345, 1.241242, 2.530588], [7.485523, 6.90057, 2.874241], [5.301294, 3.854891, 3.365141], [7.414643, 2.358044, 3.565785], [5.394296, 6.393403, 4.268676], [7.42468, 4.693372, 4.600538], [6.13818, 6.049763, 14.588693], [8.371114, 4.354494, 14.252047], [6.130363, 1.235191, 13.552544], [8.276865, 6.89381, 13.352838], [6.200146, 3.846049, 12.86042], [8.293809, 2.354312, 12.518069], [6.175156, 6.371615, 11.903604], [8.306384, 4.867817, 11.642528], [6.152612, 1.813598, 11.024699], [8.294292, 0.265814, 10.755686], [6.171879, 4.348785, 10.150874], [8.290222, 2.819802, 9.853049], [6.167484, 6.903064, 9.252997], [8.307898, 5.35478, 8.983285], [6.158215, 2.300829, 8.36129], [8.280639, 0.797441, 8.105955], [6.168159, 4.812034, 7.488004], [8.262659, 3.325232, 7.142487], [6.184324, 0.273851, 6.651544], [8.324014, 5.929366, 6.448153], [6.095895, 2.817648, 5.743995], [8.30696, 1.120558, 5.415252]]}}, {"cell": "clean (11-22) twin boundary", "k_mesh": [5, 5, 2], "energy_eV": -471251.61963105586, "stress_GPa": [[1.8758, 0.0, -0.0], [0.0, 1.0378, 0.0626], [-0.0, 0.0626, -0.0302]], "total_site_moment_bohr_magnetons": 0.0, "start_made_by": "relaxation in the learned potential PET-OMat", "start_angstrom": {"symbols": ["Ru", "Ru", "Ru", "Ru", "Ru", "Ru", "Ru", "Ru", "Ru", "Ru", "Ru", "Ru", "Ru", "Ru", "Ru", "Ru", "Ru", "Ru", "Ru", "Ru", "Ru", "Ru", "Ru", "Ru", "Ru", "Ru", "Ru", "Ru", "Ru", "Ru", "Ru", "Ru", "Ru", "Ru", "Ru", "Ru", "Ru", "Ru", "Ru", "Ru", "Ru", "Ru", "Ru", "Ru", "Ru", "Ru", "Ru", "Ru", "Ru", "Ru", "Ru", "Ru", "Ru", "Ru", "Ru", "Ru", "Ru", "Ru", "Ru", "Ru", "Ru", "Ru", "Ru", "Ru", "Ru", "Ru", "Ru", "Ru", "Ru", "Ru", "Ru", "Ru", "Ru", "Ru", "Ru", "Ru", "Ru", "Ru", "Ru", "Ru"], "cell": [[4.682946, 5.046903, -0.0], [-4.682946, 5.046903, -0.0], [0.0, -1.429956, 23.09771]], "positions": [[1.936356, 5.600171, 18.012226], [-1.932537, 3.076719, 18.012226], [-0.398132, -0.16113, 19.093845], [0.40195, 2.362321, 19.093845], [1.94678, 4.169196, 20.263036], [-1.942961, 1.645745, 20.263036], [-0.384989, 3.447389, 21.38852], [0.388808, 0.923937, 21.38852], [-2.73082, 2.715819, 22.542495], [2.734638, 5.239271, 22.542495], [-0.389347, 8.474634, 0.574299], [0.393165, 5.951182, 0.574299], [1.956483, 2.696162, 1.728274], [-1.952665, 5.219613, 1.728274], [-0.394693, 7.021257, 2.853759], [-4.284434, 4.497806, 2.853759], [-2.739604, 6.30468, 4.02295], [2.743423, 3.781229, 4.02295], [-0.405117, 5.590282, 5.104569], [0.408935, 8.113734, 5.104569], [-0.401537, 6.307587, 16.762403], [0.405355, 3.784136, 16.762403], [1.936608, 5.595296, 15.511534], [2.750156, 3.071845, 15.511534], [-0.398147, 4.881123, 14.43096], [0.401965, 2.357672, 14.43096], [1.9464, 4.161735, 13.259635], [-1.942581, 1.638284, 13.259635], [-0.386938, 3.440941, 12.138965], [0.390757, 5.964393, 12.138965], [1.954535, 2.702609, 10.977829], [2.73223, 5.22606, 10.977829], [-0.395073, 1.981815, 9.85716], [0.398891, 4.505266, 9.85716], [1.943326, 6.30933, 8.685835], [2.743438, 3.785878, 8.685835], [-0.404865, 5.595157, 7.605261], [0.408683, 3.071705, 7.605261], [1.939936, 4.882866, 6.354392], [-1.936118, 7.406317, 6.354392], [-2.74659, 5.600171, 18.012226], [2.750408, 3.076719, 18.012226], [-0.398132, 4.885773, 19.093845], [0.40195, 7.409224, 19.093845], [-2.736166, 4.169196, 20.263036], [-1.942961, 6.692647, 20.263036], [4.297956, 3.447389, 21.38852], [0.388808, 5.97084, 21.38852], [1.952126, 2.715819, 22.542495], [-1.948308, 5.239271, 22.542495], [-0.389347, 3.427731, 0.574299], [0.393165, 0.904279, 0.574299], [1.956483, 7.743064, 1.728274], [2.730281, 5.219613, 1.728274], [-0.394693, 1.974354, 2.853759], [0.398511, 4.497806, 2.853759], [1.943341, 6.30468, 4.02295], [-1.939523, 3.781229, 4.02295], [-0.405117, 0.54338, 5.104569], [0.408935, 3.066831, 5.104569], [-0.401537, 1.260684, 16.762403], [-4.277591, 3.784136, 16.762403], [-2.746338, 5.595296, 15.511534], [-1.93279, 3.071845, 15.511534], [-0.398147, -0.16578, 14.43096], [0.401965, 7.404574, 14.43096], [-2.736546, 4.161735, 13.259635], [-1.942581, 6.685187, 13.259635], [-0.386938, 8.487844, 12.138965], [0.390757, 0.91749, 12.138965], [-2.728411, 2.702609, 10.977829], [-1.950716, 5.22606, 10.977829], [-0.395073, 7.028718, 9.85716], [-4.284054, 4.505266, 9.85716], [-2.73962, 6.30933, 8.685835], [-1.939508, 3.785878, 8.685835], [-0.404865, 0.548254, 7.605261], [0.408683, 8.118608, 7.605261], [-2.743009, 4.882866, 6.354392], [-1.936118, 2.359414, 6.354392]]}, "relaxed_by_dft_angstrom": {"symbols": ["Ru", "Ru", "Ru", "Ru", "Ru", "Ru", "Ru", "Ru", "Ru", "Ru", "Ru", "Ru", "Ru", "Ru", "Ru", "Ru", "Ru", "Ru", "Ru", "Ru", "Ru", "Ru", "Ru", "Ru", "Ru", "Ru", "Ru", "Ru", "Ru", "Ru", "Ru", "Ru", "Ru", "Ru", "Ru", "Ru", "Ru", "Ru", "Ru", "Ru", "Ru", "Ru", "Ru", "Ru", "Ru", "Ru", "Ru", "Ru", "Ru", "Ru", "Ru", "Ru", "Ru", "Ru", "Ru", "Ru", "Ru", "Ru", "Ru", "Ru", "Ru", "Ru", "Ru", "Ru", "Ru", "Ru", "Ru", "Ru", "Ru", "Ru", "Ru", "Ru", "Ru", "Ru", "Ru", "Ru", "Ru", "Ru", "Ru", "Ru"], "cell": [[4.682946, 5.046903, 0.0], [-4.682946, 5.046903, 0.0], [0.0, -1.429956, 23.09771]], "positions": [[1.939258, 5.599033, 18.01309], [-1.93544, 3.075581, 18.01309], [-0.406529, -0.155664, 19.085657], [0.410347, 2.367787, 19.085657], [1.948109, 4.169616, 20.267463], [-1.94429, 1.646165, 20.267463], [-0.388038, 3.449269, 21.385978], [0.391856, 0.925818, 21.385978], [-2.73107, 2.711311, 22.546359], [2.734889, 5.234763, 22.546359], [-0.389597, 8.479142, 0.570435], [0.393416, 5.95569, 0.570435], [1.953435, 2.694281, 1.730817], [-1.949617, 5.217732, 1.730817], [-0.393364, 7.020837, 2.849332], [-4.285763, 4.497385, 2.849332], [-2.748002, 6.299214, 4.031138], [2.75182, 3.775763, 4.031138], [-0.402215, 5.59142, 5.103704], [0.406033, 8.114872, 5.103704], [-0.407131, 6.328487, 16.761617], [0.41095, 3.805036, 16.761617], [1.941139, 5.592477, 15.512982], [2.745625, 3.069026, 15.512982], [-0.407214, 4.881771, 14.439165], [0.411032, 2.35832, 14.439165], [1.949992, 4.158378, 13.253565], [-1.946174, 1.634926, 13.253565], [-0.389799, 3.446224, 12.144681], [0.393618, 5.969675, 12.144681], [1.951674, 2.697327, 10.972114], [2.735091, 5.220778, 10.972114], [-0.391481, 1.985172, 9.86323], [0.395299, 4.508624, 9.86323], [1.934259, 6.308682, 8.67763], [2.752505, 3.78523, 8.67763], [-0.400334, 5.597976, 7.603812], [0.404152, 3.074524, 7.603812], [1.934342, 4.861966, 6.355178], [-1.930523, 7.385417, 6.355178], [-2.743688, 5.599033, 18.01309], [2.747506, 3.075581, 18.01309], [-0.406529, 4.891239, 19.085657], [0.410347, 7.41469, 19.085657], [-2.734837, 4.169616, 20.267463], [-1.94429, 6.693068, 20.267463], [4.294908, 3.449269, 21.385978], [0.391856, 5.972721, 21.385978], [1.951876, 2.711311, 22.546359], [-1.948057, 5.234763, 22.546359], [-0.389597, 3.432239, 0.570435], [0.393416, 0.908787, 0.570435], [1.953435, 7.741184, 1.730817], [2.733329, 5.217732, 1.730817], [-0.393364, 1.973934, 2.849332], [0.397183, 4.497385, 2.849332], [1.934944, 6.299214, 4.031138], [-1.931126, 3.775763, 4.031138], [-0.402215, 0.544517, 5.103704], [0.406033, 3.067969, 5.103704], [-0.407131, 1.281584, 16.761617], [-4.271996, 3.805036, 16.761617], [-2.741807, 5.592477, 15.512982], [-1.937321, 3.069026, 15.512982], [-0.407214, -0.165132, 14.439165], [0.411032, 7.405223, 14.439165], [-2.732954, 4.158378, 13.253565], [-1.946174, 6.681829, 13.253565], [-0.389799, 8.493127, 12.144681], [0.393618, 0.922772, 12.144681], [-2.731272, 2.697327, 10.972114], [-1.947855, 5.220778, 10.972114], [-0.391481, 7.032075, 9.86323], [-4.287647, 4.508624, 9.86323], [-2.748687, 6.308682, 8.67763], [-1.930441, 3.78523, 8.67763], [-0.400334, 0.551073, 7.603812], [0.404152, 8.121427, 7.603812], [-2.748604, 4.861966, 6.355178], [-1.930523, 2.338514, 6.355178]]}}, {"cell": "(11-22) twin boundary with one Ir", "site": "in place of one Ru, 0.0 Å from site 3, with like sites only 2.65 Å apart, 12 neighbours at 2.65–2.76 Å and the next at 3.80", "energy_from_the_grain_eV": -0.062, "k_mesh": [5, 5, 2], "energy_eV": -477309.93311519944, "stress_GPa": [[1.732, 0.0088, 0.0005], [0.0088, 0.9162, 0.0698], [0.0005, 0.0698, -0.2568]], "total_site_moment_bohr_magnetons": 0.0, "start_made_by": "relaxation in the learned potential PET-OMat", "start_angstrom": {"symbols": ["Ru", "Ru", "Ru", "Ru", "Ru", "Ru", "Ru", "Ru", "Ru", "Ru", "Ru", "Ru", "Ru", "Ru", "Ru", "Ru", "Ru", "Ru", "Ru", "Ru", "Ru", "Ru", "Ru", "Ru", "Ru", "Ru", "Ru", "Ru", "Ru", "Ru", "Ru", "Ru", "Ru", "Ru", "Ru", "Ru", "Ru", "Ru", "Ru", "Ru", "Ru", "Ru", "Ru", "Ru", "Ru", "Ru", "Ru", "Ru", "Ru", "Ru", "Ru", "Ru", "Ru", "Ru", "Ru", "Ru", "Ru", "Ru", "Ru", "Ru", "Ru", "Ir", "Ru", "Ru", "Ru", "Ru", "Ru", "Ru", "Ru", "Ru", "Ru", "Ru", "Ru", "Ru", "Ru", "Ru", "Ru", "Ru", "Ru", "Ru"], "cell": [[4.682946, 5.046903, 0.0], [-4.682946, 5.046903, 0.0], [0.0, -1.429956, 23.09771]], "positions": [[1.942535, 5.59796, 18.019582], [-1.926357, 3.076691, 18.022012], [-0.404595, -0.147763, 19.098386], [0.413341, 2.373907, 19.089602], [1.951235, 4.170821, 20.274117], [-1.941595, 1.646847, 20.274664], [-0.384249, 3.452081, 21.392656], [0.395002, 0.928041, 21.391968], [-2.72686, 2.714052, 22.553054], [2.737467, 5.236801, 22.552984], [-0.38556, 8.481112, 0.576235], [0.397464, 5.957196, 0.57756], [1.957106, 2.696413, 1.736722], [-1.946302, 5.21991, 1.736959], [-0.390011, 7.022874, 2.855111], [-4.282225, 4.499186, 2.854508], [-2.74453, 6.301279, 4.036383], [2.755243, 3.777952, 4.036554], [-0.397736, 5.593292, 5.108249], [0.409051, 8.116696, 5.108996], [-0.404116, 6.321347, 16.766265], [0.412352, 3.805679, 16.766084], [1.945113, 5.591374, 15.516515], [2.743412, 3.066086, 15.514002], [-0.402005, 4.884492, 14.441467], [0.413654, 2.36362, 14.444988], [1.953079, 4.159319, 13.256591], [-1.94334, 1.634955, 13.256081], [-0.385741, 3.448936, 12.147786], [0.397779, 5.973337, 12.150448], [1.955499, 2.699023, 10.975249], [2.737991, 5.222437, 10.975688], [-0.387618, 1.987089, 9.866713], [0.399278, 4.509165, 9.86628], [1.937841, 6.309926, 8.681234], [2.756598, 3.786463, 8.681352], [-0.396272, 5.600056, 7.608345], [0.407959, 3.076332, 7.608029], [1.938413, 4.863578, 6.359357], [-1.926973, 7.386044, 6.35965], [-2.738492, 5.604806, 18.023219], [2.745916, 3.072835, 18.021744], [-0.40133, 4.894752, 19.093189], [0.414122, 7.414408, 19.095854], [-2.72985, 4.171547, 20.276614], [-1.939088, 6.693819, 20.27424], [4.298265, 3.452456, 21.392924], [0.396027, 5.97686, 21.390427], [1.95555, 2.712898, 22.552824], [-1.944209, 5.237268, 22.552637], [-0.386144, 3.434317, 0.576552], [0.397042, 0.911081, 0.576222], [1.956878, 7.743104, 1.73717], [2.736952, 5.219621, 1.736655], [-0.389815, 1.975804, 2.855059], [0.400615, 4.499308, 2.854279], [1.938537, 6.301295, 4.036337], [-1.927679, 3.777976, 4.036615], [-0.397695, 0.546385, 5.108495], [0.409199, 3.069806, 5.108959], [-0.403978, 1.290265, 16.766524], [-4.269045, 3.798709, 16.766037], [-2.736145, 5.598426, 15.513061], [-1.928624, 3.070048, 15.514153], [-0.40539, -0.157892, 14.435891], [0.414589, 7.403945, 14.438547], [-2.728025, 4.16016, 13.25437], [-1.940845, 6.681819, 13.256571], [-0.386035, 8.496419, 12.147392], [0.396976, 0.924524, 12.14882], [-2.72704, 2.700155, 10.974964], [-1.943706, 5.222851, 10.975952], [-0.387025, 7.033906, 9.866979], [-4.284074, 4.509971, 9.867454], [-2.744815, 6.310077, 8.681818], [-1.926435, 3.786764, 8.681089], [-0.396237, 0.552964, 7.608579], [0.408142, 8.123219, 7.60792], [-2.744617, 4.863572, 6.359413], [-1.9269, 2.339291, 6.359592]]}, "relaxed_by_dft_angstrom": {"symbols": ["Ru", "Ru", "Ru", "Ru", "Ru", "Ru", "Ru", "Ru", "Ru", "Ru", "Ru", "Ru", "Ru", "Ru", "Ru", "Ru", "Ru", "Ru", "Ru", "Ru", "Ru", "Ru", "Ru", "Ru", "Ru", "Ru", "Ru", "Ru", "Ru", "Ru", "Ru", "Ru", "Ru", "Ru", "Ru", "Ru", "Ru", "Ru", "Ru", "Ru", "Ru", "Ru", "Ru", "Ru", "Ru", "Ru", "Ru", "Ru", "Ru", "Ru", "Ru", "Ru", "Ru", "Ru", "Ru", "Ru", "Ru", "Ru", "Ru", "Ru", "Ru", "Ir", "Ru", "Ru", "Ru", "Ru", "Ru", "Ru", "Ru", "Ru", "Ru", "Ru", "Ru", "Ru", "Ru", "Ru", "Ru", "Ru", "Ru", "Ru"], "cell": [[4.682946, 5.046903, 0.0], [-4.682946, 5.046903, 0.0], [0.0, -1.429956, 23.09771]], "positions": [[1.941179, 5.598844, 18.019579], [-1.924905, 3.075047, 18.022476], [-0.405919, -0.147239, 19.098695], [0.413038, 2.373941, 19.090883], [1.951823, 4.170391, 20.275302], [-1.943422, 1.647397, 20.276128], [-0.384233, 3.452137, 21.39274], [0.39506, 0.927939, 21.393202], [-2.727292, 2.71358, 22.553656], [2.738727, 5.237033, 22.55324], [-0.385617, 8.481235, 0.577109], [0.397018, 5.957161, 0.578798], [1.957033, 2.696234, 1.737049], [-1.945788, 5.219188, 1.737478], [-0.389112, 7.02296, 2.855068], [-4.282732, 4.499432, 2.855244], [-2.744392, 6.300742, 4.036279], [2.755535, 3.777152, 4.036096], [-0.398473, 5.592804, 5.109033], [0.409876, 8.116074, 5.108986], [-0.404832, 6.320532, 16.766208], [0.41247, 3.802525, 16.766349], [1.943256, 5.592914, 15.516103], [2.745834, 3.06808, 15.514334], [-0.403261, 4.88457, 14.440799], [0.414287, 2.364635, 14.443885], [1.953217, 4.159438, 13.255462], [-1.944846, 1.636397, 13.254673], [-0.385549, 3.448676, 12.147306], [0.396992, 5.973791, 12.148766], [1.955218, 2.699216, 10.97492], [2.738529, 5.223185, 10.975145], [-0.387437, 1.986954, 9.866625], [0.398744, 4.51019, 9.864913], [1.937475, 6.309597, 8.681682], [2.756633, 3.786311, 8.682006], [-0.396662, 5.598897, 7.607401], [0.40756, 3.075553, 7.607778], [1.939396, 4.863836, 6.35976], [-1.927936, 7.387295, 6.359827], [-2.738421, 5.604284, 18.023084], [2.748058, 3.074206, 18.021495], [-0.402084, 4.894115, 19.093558], [0.414034, 7.414629, 19.095997], [-2.728769, 4.172945, 20.277619], [-1.938168, 6.69451, 20.276355], [4.299078, 3.452894, 21.393037], [0.395487, 5.977073, 21.390939], [1.955123, 2.713307, 22.553597], [-1.944322, 5.23764, 22.553474], [-0.385842, 3.434011, 0.577009], [0.396979, 0.910486, 0.576268], [1.957118, 7.742528, 1.737282], [2.737357, 5.219503, 1.737033], [-0.38864, 1.976307, 2.855259], [0.400074, 4.500054, 2.854749], [1.938834, 6.30078, 4.036046], [-1.92733, 3.77733, 4.036119], [-0.398836, 0.545957, 5.108897], [0.409957, 3.069569, 5.109033], [-0.403341, 1.28525, 16.766433], [-4.27018, 3.796531, 16.766639], [-2.736034, 5.597907, 15.51264], [-1.927105, 3.068899, 15.513205], [-0.406978, -0.156716, 14.435732], [0.415176, 7.405364, 14.438311], [-2.727298, 4.162041, 13.252952], [-1.939796, 6.683855, 13.254441], [-0.385496, 8.496178, 12.146942], [0.396598, 0.92442, 12.146538], [-2.727257, 2.699843, 10.974886], [-1.94422, 5.223835, 10.974978], [-0.387221, 7.034597, 9.86652], [-4.284431, 4.510636, 9.867386], [-2.745278, 6.309941, 8.681955], [-1.926241, 3.786123, 8.681489], [-0.396428, 0.551869, 7.60743], [0.407962, 8.122384, 7.607517], [-2.743784, 4.863966, 6.359666], [-1.927926, 2.340448, 6.360071]]}}, {"cell": "(11-22) twin boundary with one Ir", "site": "in place of one Ru, 0.0 Å from site 1, with like sites only 2.50 Å apart, 11 neighbours at 2.53–2.75 Å and the next at 3.65", "energy_from_the_grain_eV": -0.015, "k_mesh": [5, 5, 2], "energy_eV": -477309.8857218838, "stress_GPa": [[1.7304, -0.022, 0.012], [-0.022, 0.863, 0.0959], [0.012, 0.0959, -0.3596]], "total_site_moment_bohr_magnetons": 0.0, "start_made_by": "relaxation in the learned potential PET-OMat", "start_angstrom": {"symbols": ["Ru", "Ru", "Ru", "Ru", "Ru", "Ru", "Ru", "Ru", "Ru", "Ru", "Ru", "Ru", "Ru", "Ru", "Ru", "Ru", "Ru", "Ru", "Ru", "Ru", "Ru", "Ru", "Ru", "Ru", "Ru", "Ru", "Ru", "Ru", "Ru", "Ru", "Ru", "Ru", "Ru", "Ru", "Ru", "Ru", "Ru", "Ru", "Ru", "Ru", "Ru", "Ru", "Ru", "Ru", "Ru", "Ru", "Ru", "Ru", "Ru", "Ru", "Ru", "Ru", "Ru", "Ru", "Ru", "Ru", "Ru", "Ru", "Ru", "Ru", "Ru", "Ru", "Ru", "Ru", "Ru", "Ru", "Ru", "Ru", "Ru", "Ru", "Ru", "Ru", "Ru", "Ru", "Ru", "Ru", "Ir", "Ru", "Ru", "Ru"], "cell": [[4.682946, 5.046903, 0.0], [-4.682946, 5.046903, 0.0], [0.0, -1.429956, 23.09771]], "positions": [[1.942459, 5.600827, 18.018937], [-1.931102, 3.077616, 18.018359], [-0.402971, -0.153235, 19.091116], [0.414036, 2.369537, 19.09007], [1.95172, 4.171546, 20.271894], [-1.940729, 1.648321, 20.271763], [-0.38455, 3.451523, 21.389908], [0.395294, 0.928028, 21.389682], [-2.727657, 2.713378, 22.549941], [2.738456, 5.236983, 22.549707], [-0.386171, 8.481097, 0.57357], [0.397318, 5.958035, 0.573332], [1.956547, 2.696204, 1.733303], [-1.946361, 5.219487, 1.733165], [-0.390217, 7.022292, 2.85179], [-4.281665, 4.498554, 2.85019], [-2.744156, 6.301817, 4.031892], [2.75384, 3.77596, 4.031214], [-0.397233, 5.591419, 5.106604], [0.409101, 8.112145, 5.10533], [-0.403426, 6.329911, 16.76717], [0.414864, 3.805959, 16.767434], [1.945113, 5.593879, 15.519432], [2.749199, 3.070903, 15.519308], [-0.403727, 4.884367, 14.446858], [0.41408, 2.359697, 14.445906], [1.953382, 4.159617, 13.260444], [-1.942881, 1.635275, 13.261051], [-0.385839, 3.446492, 12.149718], [0.397207, 5.970718, 12.152409], [1.953326, 2.700149, 10.979801], [2.737342, 5.221856, 10.983329], [-0.387179, 1.99248, 9.878309], [0.398277, 4.510235, 9.869995], [1.930981, 6.312113, 8.685119], [2.751642, 3.775753, 8.687502], [-0.393151, 5.601062, 7.608757], [0.409822, 3.083011, 7.60766], [1.94064, 4.86458, 6.356408], [-1.925075, 7.384344, 6.356095], [-2.740517, 5.600782, 18.018851], [2.751882, 3.077667, 18.018131], [-0.402874, 4.893629, 19.091365], [0.413973, 7.41645, 19.089923], [-2.731345, 4.171484, 20.271919], [-1.940633, 6.695069, 20.271804], [4.298076, 3.451388, 21.389868], [0.395292, 5.975093, 21.390091], [1.955284, 2.713261, 22.549545], [-1.944746, 5.23666, 22.549554], [-0.386331, 3.435239, 0.572243], [0.39652, 0.910847, 0.573251], [1.958209, 7.743319, 1.733973], [2.736035, 5.219028, 1.732577], [-0.389557, 1.975226, 2.852417], [0.399901, 4.49867, 2.85108], [1.937925, 6.300857, 4.03194], [-1.927795, 3.778151, 4.036231], [-0.398064, 0.546131, 5.087364], [0.412022, 3.07294, 5.105019], [-0.403547, 1.283006, 16.767566], [-4.268247, 3.806074, 16.767252], [-2.738152, 5.594252, 15.519223], [-1.933252, 3.070995, 15.519456], [-0.403392, -0.163511, 14.445225], [0.414601, 7.406384, 14.446129], [-2.728348, 4.159793, 13.260699], [-1.942265, 6.683259, 13.2607], [-0.385685, 8.495325, 12.151677], [0.397499, 0.923329, 12.154124], [-2.726049, 2.700244, 10.980649], [-1.943637, 5.222407, 10.980604], [-0.387823, 7.030108, 9.869374], [-4.280825, 4.505624, 9.878381], [-2.73873, 6.314062, 8.687042], [-1.925373, 3.788915, 8.686402], [-0.39442, 0.558954, 7.613746], [0.405632, 8.120309, 7.61049], [-2.747164, 4.864807, 6.357315], [-1.927726, 2.343987, 6.355885]]}, "relaxed_by_dft_angstrom": {"symbols": ["Ru", "Ru", "Ru", "Ru", "Ru", "Ru", "Ru", "Ru", "Ru", "Ru", "Ru", "Ru", "Ru", "Ru", "Ru", "Ru", "Ru", "Ru", "Ru", "Ru", "Ru", "Ru", "Ru", "Ru", "Ru", "Ru", "Ru", "Ru", "Ru", "Ru", "Ru", "Ru", "Ru", "Ru", "Ru", "Ru", "Ru", "Ru", "Ru", "Ru", "Ru", "Ru", "Ru", "Ru", "Ru", "Ru", "Ru", "Ru", "Ru", "Ru", "Ru", "Ru", "Ru", "Ru", "Ru", "Ru", "Ru", "Ru", "Ru", "Ru", "Ru", "Ru", "Ru", "Ru", "Ru", "Ru", "Ru", "Ru", "Ru", "Ru", "Ru", "Ru", "Ru", "Ru", "Ru", "Ru", "Ir", "Ru", "Ru", "Ru"], "cell": [[4.682946, 5.046903, 0.0], [-4.682946, 5.046903, 0.0], [0.0, -1.429956, 23.09771]], "positions": [[1.943121, 5.601392, 18.018159], [-1.931518, 3.078082, 18.018253], [-0.402864, -0.153119, 19.090443], [0.414193, 2.370343, 19.090656], [1.952824, 4.171309, 20.271354], [-1.941089, 1.648096, 20.271505], [-0.384123, 3.451698, 21.389371], [0.39612, 0.928348, 21.389096], [-2.727171, 2.713739, 22.549227], [2.738971, 5.237468, 22.549212], [-0.385077, 8.481242, 0.572642], [0.39796, 5.958199, 0.572849], [1.957119, 2.696819, 1.732637], [-1.945473, 5.22006, 1.732587], [-0.38942, 7.023172, 2.850912], [-4.281928, 4.498463, 2.848963], [-2.744399, 6.302095, 4.032501], [2.756283, 3.776203, 4.029958], [-0.398719, 5.593288, 5.10818], [0.41173, 8.114443, 5.102946], [-0.402468, 6.329755, 16.767053], [0.413831, 3.80674, 16.767861], [1.94485, 5.594492, 15.519874], [2.748647, 3.071177, 15.519946], [-0.404133, 4.88365, 14.447766], [0.414669, 2.359985, 14.445598], [1.953652, 4.158735, 13.26157], [-1.94389, 1.634676, 13.261502], [-0.387203, 3.444303, 12.149676], [0.396865, 5.969062, 12.151692], [1.952474, 2.698575, 10.982662], [2.736194, 5.220605, 10.984671], [-0.386852, 1.989472, 9.876319], [0.396285, 4.509747, 9.870521], [1.930442, 6.310903, 8.685835], [2.750092, 3.773035, 8.690555], [-0.394498, 5.599906, 7.607668], [0.410408, 3.081661, 7.605612], [1.944111, 4.867147, 6.358833], [-1.926738, 7.388835, 6.357097], [-2.740248, 5.601077, 18.018042], [2.751464, 3.077578, 18.017981], [-0.402795, 4.893764, 19.090959], [0.414298, 7.417088, 19.090628], [-2.730094, 4.171676, 20.271688], [-1.941071, 6.694664, 20.271569], [4.298701, 3.451524, 21.389173], [0.395969, 5.975233, 21.389492], [1.955956, 2.714075, 22.549268], [-1.944144, 5.237288, 22.549458], [-0.386262, 3.435331, 0.571243], [0.397355, 0.911558, 0.572899], [1.959655, 7.743425, 1.733485], [2.736833, 5.219121, 1.732172], [-0.387097, 1.97596, 2.852405], [0.399549, 4.500303, 2.851208], [1.938049, 6.301675, 4.031117], [-1.925943, 3.779313, 4.035098], [-0.398737, 0.548007, 5.085966], [0.413687, 3.076301, 5.103257], [-0.402178, 1.283351, 16.76784], [-4.269675, 3.806567, 16.767268], [-2.738321, 5.59454, 15.51961], [-1.933922, 3.071199, 15.52036], [-0.404281, -0.163468, 14.444637], [0.414943, 7.40696, 14.445447], [-2.72886, 4.158858, 13.26158], [-1.943156, 6.68307, 13.262012], [-0.386169, 8.49301, 12.153598], [0.397276, 0.922167, 12.153525], [-2.725595, 2.697891, 10.983225], [-1.945167, 5.220704, 10.981337], [-0.388955, 7.02903, 9.870517], [-4.281931, 4.503764, 9.878702], [-2.740126, 6.31257, 8.687702], [-1.926732, 3.789039, 8.688416], [-0.400363, 0.554871, 7.615199], [0.406211, 8.119389, 7.609311], [-2.745265, 4.865724, 6.357681], [-1.929226, 2.346152, 6.354719]]}}, {"cell": "(11-22) twin boundary with one Ir", "site": "in place of one Ru, 0.0 Å from site 4, with like sites only 2.63 Å apart, 12 neighbours at 2.65–2.73 Å and the next at 3.73", "energy_from_the_grain_eV": 0.003, "k_mesh": [5, 5, 2], "energy_eV": -477309.8682291285, "stress_GPa": [[1.6948, -0.0043, -0.0119], [-0.0043, 0.8294, 0.1092], [-0.0119, 0.1092, -0.2535]], "total_site_moment_bohr_magnetons": 0.0, "start_made_by": "relaxation in the learned potential PET-OMat", "start_angstrom": {"symbols": ["Ru", "Ru", "Ru", "Ru", "Ru", "Ru", "Ru", "Ru", "Ru", "Ru", "Ru", "Ru", "Ru", "Ru", "Ru", "Ru", "Ru", "Ru", "Ru", "Ru", "Ru", "Ru", "Ru", "Ru", "Ru", "Ru", "Ru", "Ru", "Ru", "Ru", "Ru", "Ru", "Ru", "Ru", "Ru", "Ru", "Ru", "Ru", "Ru", "Ru", "Ru", "Ru", "Ru", "Ru", "Ru", "Ru", "Ru", "Ru", "Ru", "Ru", "Ru", "Ru", "Ru", "Ru", "Ru", "Ru", "Ru", "Ru", "Ru", "Ru", "Ru", "Ru", "Ru", "Ru", "Ru", "Ru", "Ru", "Ru", "Ru", "Ru", "Ru", "Ir", "Ru", "Ru", "Ru", "Ru", "Ru", "Ru", "Ru", "Ru"], "cell": [[4.682946, 5.046903, 0.0], [-4.682946, 5.046903, 0.0], [0.0, -1.429956, 23.09771]], "positions": [[1.942316, 5.60002, 18.019854], [-1.931129, 3.076765, 18.019236], [-0.403117, -0.1537, 19.0924], [0.413937, 2.369034, 19.091313], [1.951566, 4.171156, 20.273217], [-1.940879, 1.64802, 20.273088], [-0.384844, 3.451325, 21.391495], [0.39508, 0.927964, 21.391478], [-2.727665, 2.713489, 22.551461], [2.738214, 5.236908, 22.551422], [-0.386417, 8.481587, 0.575318], [0.396797, 5.958043, 0.574927], [1.956606, 2.69684, 1.735206], [-1.946568, 5.220276, 1.735167], [-0.390478, 7.023522, 2.853235], [-4.282511, 4.500046, 2.852962], [-2.744351, 6.302059, 4.034825], [2.755295, 3.779196, 4.034914], [-0.397669, 5.594393, 5.105892], [0.40825, 8.117935, 5.107466], [-0.40328, 6.328858, 16.768577], [0.415145, 3.804762, 16.767787], [1.945118, 5.592843, 15.519305], [2.749733, 3.070139, 15.518269], [-0.401741, 4.88218, 14.44862], [0.416092, 2.359188, 14.446183], [1.954243, 4.158609, 13.260039], [-1.942014, 1.632194, 13.258631], [-0.379398, 3.440275, 12.155665], [0.402271, 5.97247, 12.152239], [1.953297, 2.708636, 10.976846], [2.737532, 5.22219, 10.977195], [-0.388761, 1.985617, 9.864592], [0.405511, 4.507866, 9.865825], [1.938855, 6.310721, 8.680535], [2.756607, 3.789991, 8.68185], [-0.39357, 5.602155, 7.6038], [0.406141, 3.076962, 7.604095], [1.938625, 4.865062, 6.358238], [-1.927468, 7.386831, 6.35918], [-2.740504, 5.60002, 18.020084], [2.751614, 3.076667, 18.019532], [-0.402942, 4.893203, 19.092575], [0.414079, 7.416032, 19.091166], [-2.731448, 4.171208, 20.273512], [-1.94078, 6.694731, 20.273396], [4.297973, 3.451244, 21.391488], [0.395241, 5.974825, 21.391561], [1.955156, 2.713478, 22.551521], [-1.944718, 5.237009, 22.551291], [-0.386354, 3.434602, 0.575254], [0.396786, 0.911112, 0.575012], [1.956608, 7.743839, 1.735427], [2.73648, 5.220284, 1.735123], [-0.390345, 1.976638, 2.85353], [0.400346, 4.499887, 2.852614], [1.937783, 6.301863, 4.034214], [-1.92783, 3.778693, 4.034845], [-0.398427, 0.548055, 5.106979], [0.409321, 3.070793, 5.1063], [-0.403084, 1.282263, 16.768056], [-4.268963, 3.805153, 16.768426], [-2.737605, 5.592293, 15.520772], [-1.933525, 3.068679, 15.519895], [-0.403028, -0.163784, 14.445597], [0.413524, 7.406877, 14.447452], [-2.732608, 4.154034, 13.269428], [-1.942387, 6.684344, 13.2655], [-0.387534, 8.496356, 12.152514], [0.393536, 0.926302, 12.153739], [-2.730633, 2.689389, 10.97565], [-1.943317, 5.222124, 10.977415], [-0.380466, 7.042496, 9.862371], [-4.288915, 4.506969, 9.863998], [-2.748281, 6.315488, 8.670923], [-1.926209, 3.784138, 8.673721], [-0.396421, 0.553429, 7.606496], [0.410519, 8.124262, 7.606291], [-2.744763, 4.864972, 6.356666], [-1.92635, 2.341745, 6.360876]]}, "relaxed_by_dft_angstrom": {"symbols": ["Ru", "Ru", "Ru", "Ru", "Ru", "Ru", "Ru", "Ru", "Ru", "Ru", "Ru", "Ru", "Ru", "Ru", "Ru", "Ru", "Ru", "Ru", "Ru", "Ru", "Ru", "Ru", "Ru", "Ru", "Ru", "Ru", "Ru", "Ru", "Ru", "Ru", "Ru", "Ru", "Ru", "Ru", "Ru", "Ru", "Ru", "Ru", "Ru", "Ru", "Ru", "Ru", "Ru", "Ru", "Ru", "Ru", "Ru", "Ru", "Ru", "Ru", "Ru", "Ru", "Ru", "Ru", "Ru", "Ru", "Ru", "Ru", "Ru", "Ru", "Ru", "Ru", "Ru", "Ru", "Ru", "Ru", "Ru", "Ru", "Ru", "Ru", "Ru", "Ir", "Ru", "Ru", "Ru", "Ru", "Ru", "Ru", "Ru", "Ru"], "cell": [[4.682946, 5.046903, 0.0], [-4.682946, 5.046903, 0.0], [0.0, -1.429956, 23.09771]], "positions": [[1.942316, 5.60002, 18.019854], [-1.931129, 3.076765, 18.019236], [-0.403117, -0.1537, 19.0924], [0.413937, 2.369034, 19.091313], [1.951566, 4.171156, 20.273217], [-1.940879, 1.64802, 20.273088], [-0.384844, 3.451325, 21.391495], [0.39508, 0.927964, 21.391478], [-2.727665, 2.713489, 22.551461], [2.738214, 5.236908, 22.551422], [-0.386417, 8.481587, 0.575318], [0.396797, 5.958043, 0.574927], [1.956606, 2.69684, 1.735206], [-1.946568, 5.220276, 1.735167], [-0.390478, 7.023522, 2.853235], [-4.282511, 4.500046, 2.852962], [-2.744351, 6.302059, 4.034825], [2.755295, 3.779196, 4.034914], [-0.397669, 5.594393, 5.105892], [0.40825, 8.117935, 5.107466], [-0.40328, 6.328858, 16.768577], [0.415145, 3.804762, 16.767787], [1.945118, 5.592843, 15.519305], [2.749733, 3.070139, 15.518269], [-0.401741, 4.88218, 14.44862], [0.416092, 2.359188, 14.446183], [1.954243, 4.158609, 13.260039], [-1.942014, 1.632194, 13.258631], [-0.379398, 3.440275, 12.155665], [0.402271, 5.97247, 12.152239], [1.953297, 2.708636, 10.976846], [2.737532, 5.22219, 10.977195], [-0.388761, 1.985617, 9.864592], [0.405511, 4.507866, 9.865825], [1.938855, 6.310721, 8.680535], [2.756607, 3.789991, 8.68185], [-0.39357, 5.602155, 7.6038], [0.406141, 3.076962, 7.604095], [1.938625, 4.865062, 6.358238], [-1.927468, 7.386831, 6.35918], [-2.740504, 5.60002, 18.020084], [2.751614, 3.076667, 18.019532], [-0.402942, 4.893203, 19.092575], [0.414079, 7.416032, 19.091166], [-2.731448, 4.171208, 20.273512], [-1.94078, 6.694731, 20.273396], [4.297973, 3.451244, 21.391488], [0.395241, 5.974825, 21.391561], [1.955156, 2.713478, 22.551521], [-1.944718, 5.237009, 22.551291], [-0.386354, 3.434602, 0.575254], [0.396786, 0.911112, 0.575012], [1.956608, 7.743839, 1.735427], [2.73648, 5.220284, 1.735123], [-0.390345, 1.976638, 2.85353], [0.400346, 4.499887, 2.852614], [1.937783, 6.301863, 4.034214], [-1.92783, 3.778693, 4.034845], [-0.398427, 0.548055, 5.106979], [0.409321, 3.070793, 5.1063], [-0.403084, 1.282263, 16.768056], [-4.268963, 3.805153, 16.768426], [-2.737605, 5.592293, 15.520772], [-1.933525, 3.068679, 15.519895], [-0.403028, -0.163784, 14.445597], [0.413524, 7.406877, 14.447452], [-2.732608, 4.154034, 13.269428], [-1.942387, 6.684344, 13.2655], [-0.387534, 8.496356, 12.152514], [0.393536, 0.926302, 12.153739], [-2.730633, 2.689389, 10.97565], [-1.943317, 5.222124, 10.977415], [-0.380466, 7.042496, 9.862371], [-4.288915, 4.506969, 9.863998], [-2.748281, 6.315488, 8.670923], [-1.926209, 3.784138, 8.673721], [-0.396421, 0.553429, 7.606496], [0.410519, 8.124262, 7.606291], [-2.744763, 4.864972, 6.356666], [-1.92635, 2.341745, 6.360876]]}}, {"cell": "clean Σ7(0001) twist boundary", "k_mesh": [5, 5, 1], "energy_eV": -494812.4085025816, "stress_GPa": [[0.6578, 0.0154, 0.0758], [0.0154, 0.58, 0.4806], [0.0758, 0.4806, -0.583]], "total_site_moment_bohr_magnetons": 0.0, "start_made_by": "relaxation in the learned potential PET-OMat", "start_angstrom": {"symbols": ["Ru", "Ru", "Ru", "Ru", "Ru", "Ru", "Ru", "Ru", "Ru", "Ru", "Ru", "Ru", "Ru", "Ru", "Ru", "Ru", "Ru", "Ru", "Ru", "Ru", "Ru", "Ru", "Ru", "Ru", "Ru", "Ru", "Ru", "Ru", "Ru", "Ru", "Ru", "Ru", "Ru", "Ru", "Ru", "Ru", "Ru", "Ru", "Ru", "Ru", "Ru", "Ru", "Ru", "Ru", "Ru", "Ru", "Ru", "Ru", "Ru", "Ru", "Ru", "Ru", "Ru", "Ru", "Ru", "Ru", "Ru", "Ru", "Ru", "Ru", "Ru", "Ru", "Ru", "Ru", "Ru", "Ru", "Ru", "Ru", "Ru", "Ru", "Ru", "Ru", "Ru", "Ru", "Ru", "Ru", "Ru", "Ru", "Ru", "Ru", "Ru", "Ru", "Ru", "Ru"], "cell": [[6.75925, 2.341473, 0.0], [1.35185, 7.024419, 0.0], [0.225308, 2.809767, 25.827049]], "positions": [[0.902868, 3.211576, 22.634739], [6.273424, 4.771866, 20.570507], [2.272997, 5.568204, 22.641307], [0.995891, 4.755861, 20.528429], [3.634771, 7.895809, 22.659712], [2.262351, 7.191777, 20.583], [4.953037, 10.230827, 22.644286], [3.587868, 9.466134, 20.482817], [4.951775, 5.563034, 22.679891], [3.578474, 4.743721, 20.551294], [6.321469, 7.865378, 22.657082], [4.992962, 7.099325, 20.512741], [7.659033, 10.244788, 22.645814], [6.302421, 9.418321, 20.603267], [0.686711, 0.401295, 1.081702], [7.665914, 11.79725, 24.779835], [2.037118, 2.747386, 1.080806], [0.915997, 4.772589, 24.774962], [3.38613, 5.085299, 1.077103], [2.259016, 7.119687, 24.779676], [4.741876, 7.427949, 1.081066], [3.609691, 9.457248, 24.762253], [4.742724, 2.742212, 1.099537], [3.611227, 4.769961, 24.778631], [6.094287, 5.078427, 1.082655], [4.96678, 7.113478, 24.78574], [7.437415, 7.425723, 1.085965], [6.316775, 9.451075, 24.780367], [2.073836, 7.429092, 5.292091], [7.447708, 8.988986, 3.225661], [2.058842, 2.777042, 5.256673], [0.695641, 1.953935, 3.215358], [3.355308, 5.101786, 5.345286], [2.030174, 4.332796, 3.208727], [4.771797, 7.448068, 5.310386], [3.399852, 6.637977, 3.18046], [4.764372, 2.740607, 5.386003], [3.401707, 1.964692, 3.215275], [6.095573, 5.000514, 5.281654], [4.718445, 4.304192, 3.206577], [7.356886, 7.44464, 5.325313], [6.078654, 6.628881, 3.219114], [1.527866, 5.028132, 16.110754], [6.664718, 7.181141, 18.223745], [4.035603, 4.066397, 16.116173], [2.498455, 3.848061, 18.25843], [7.931295, 10.066205, 16.132493], [6.378504, 9.893301, 18.171444], [3.668701, 6.715937, 16.137154], [2.118374, 6.446765, 18.192878], [6.184978, 5.710265, 16.138042], [4.672639, 5.524188, 18.300774], [3.288831, 9.412189, 16.096887], [0.430285, 2.116533, 18.216664], [5.777623, 8.407314, 16.131516], [4.251338, 8.155354, 18.227038], [1.547048, 5.052375, 11.862162], [6.749485, 7.171768, 13.999498], [4.0543, 4.053639, 11.860983], [2.508498, 3.827598, 13.985798], [7.913766, 10.072383, 11.869683], [6.371462, 9.851587, 13.999765], [3.662779, 6.722991, 11.852136], [2.12053, 6.497933, 13.99763], [6.176185, 5.726581, 11.863688], [4.634583, 5.501326, 14.008517], [1.924368, 2.37216, 11.861516], [0.383234, 2.151433, 13.992624], [5.788143, 8.395804, 11.874574], [4.242523, 8.169536, 14.001038], [1.635983, 5.043784, 7.643166], [6.769664, 7.19568, 9.746989], [4.04586, 4.058929, 7.639888], [2.518893, 3.815795, 9.731402], [7.87046, 10.105978, 7.635613], [5.010824, 2.811502, 9.765272], [3.630803, 6.701983, 7.554616], [2.112703, 6.516207, 9.725546], [6.170389, 5.782035, 7.66414], [4.627182, 5.50647, 9.725727], [1.912656, 2.330351, 7.690208], [0.361871, 2.15711, 9.729363], [5.796156, 8.373907, 7.608014], [4.259148, 8.157594, 9.742872]]}, "relaxed_by_dft_angstrom": {"symbols": ["Ru", "Ru", "Ru", "Ru", "Ru", "Ru", "Ru", "Ru", "Ru", "Ru", "Ru", "Ru", "Ru", "Ru", "Ru", "Ru", "Ru", "Ru", "Ru", "Ru", "Ru", "Ru", "Ru", "Ru", "Ru", "Ru", "Ru", "Ru", "Ru", "Ru", "Ru", "Ru", "Ru", "Ru", "Ru", "Ru", "Ru", "Ru", "Ru", "Ru", "Ru", "Ru", "Ru", "Ru", "Ru", "Ru", "Ru", "Ru", "Ru", "Ru", "Ru", "Ru", "Ru", "Ru", "Ru", "Ru", "Ru", "Ru", "Ru", "Ru", "Ru", "Ru", "Ru", "Ru", "Ru", "Ru", "Ru", "Ru", "Ru", "Ru", "Ru", "Ru", "Ru", "Ru", "Ru", "Ru", "Ru", "Ru", "Ru", "Ru", "Ru", "Ru", "Ru", "Ru"], "cell": [[6.75925, 2.341473, 0.0], [1.35185, 7.024419, 0.0], [0.225308, 2.809767, 25.827049]], "positions": [[0.908792, 3.205476, 22.630252], [6.289533, 4.764894, 20.567296], [2.272858, 5.557547, 22.635755], [0.986373, 4.737231, 20.539075], [3.629604, 7.889319, 22.662644], [2.272736, 7.161603, 20.574546], [4.957556, 10.221301, 22.638516], [3.597254, 9.46409, 20.501941], [4.958827, 5.553173, 22.67764], [3.583399, 4.739599, 20.54551], [6.322589, 7.866634, 22.65319], [4.987436, 7.086538, 20.51908], [7.662405, 10.235023, 22.640287], [6.300674, 9.409823, 20.586335], [0.688528, 0.401273, 1.095444], [7.66629, 11.79822, 24.766783], [2.039298, 2.750667, 1.087625], [0.918363, 4.769259, 24.771678], [3.388663, 5.08893, 1.098839], [2.262864, 7.117142, 24.771539], [4.740085, 7.43395, 1.097937], [3.609862, 9.453592, 24.751876], [4.745325, 2.746498, 1.110454], [3.615456, 4.765013, 24.762643], [6.093595, 5.081548, 1.091955], [4.967098, 7.110065, 24.763826], [7.437149, 7.429977, 1.088748], [6.317033, 9.448626, 24.774463], [2.062757, 7.436791, 5.297872], [7.445714, 8.995305, 3.231039], [2.064392, 2.788939, 5.275507], [0.695929, 1.963811, 3.220875], [3.366294, 5.114991, 5.339251], [2.032436, 4.332841, 3.21257], [4.76922, 7.453279, 5.315918], [3.395908, 6.647746, 3.182224], [4.759841, 2.743291, 5.36512], [3.399234, 1.97564, 3.221279], [6.088373, 5.031912, 5.288662], [4.727035, 4.310366, 3.203161], [7.369325, 7.462649, 5.316503], [6.082201, 6.64078, 3.224191], [1.530126, 5.043136, 16.115482], [6.673588, 7.184978, 18.225622], [4.039669, 4.070057, 16.118487], [2.489797, 3.851593, 18.252466], [7.925754, 10.073951, 16.134712], [6.375124, 9.906801, 18.189666], [3.66809, 6.725406, 16.140739], [2.125283, 6.468551, 18.201953], [6.18271, 5.722132, 16.143165], [4.661313, 5.544233, 18.273199], [3.285354, 9.416169, 16.100107], [0.416734, 2.141605, 18.21412], [5.780229, 8.416187, 16.133762], [4.257736, 8.169572, 18.232619], [1.549224, 5.049625, 11.85374], [6.744457, 7.173854, 14.006943], [4.054473, 4.050647, 11.844917], [2.507241, 3.82872, 14.003605], [7.910844, 10.067573, 11.860994], [6.368734, 9.854477, 14.011397], [3.661501, 6.720672, 11.840802], [2.120823, 6.497823, 14.005657], [6.172593, 5.725614, 11.855891], [4.633011, 5.502563, 14.019895], [1.923936, 2.368489, 11.849815], [0.383732, 2.155296, 13.99988], [5.786143, 8.393932, 11.855855], [4.23963, 8.171379, 14.016644], [1.622238, 5.03875, 7.640122], [6.764555, 7.179211, 9.741753], [4.036976, 4.044691, 7.632622], [2.513121, 3.805672, 9.728886], [7.878681, 10.081303, 7.640669], [5.010843, 2.807336, 9.762901], [3.637635, 6.68282, 7.584277], [2.112224, 6.502581, 9.719521], [6.159208, 5.759993, 7.656279], [4.624528, 5.495915, 9.721134], [1.912095, 2.314523, 7.671173], [0.364678, 2.149043, 9.725783], [5.803502, 8.370088, 7.613211], [4.252063, 8.153317, 9.739669]]}}, {"cell": "Σ7(0001) twist boundary with one Ir", "site": "in place of one Ru, 0.1 Å from site 11, 12 neighbours at 2.67–2.77 Å and the next at 3.77", "energy_from_the_grain_eV": -0.122, "k_mesh": [5, 5, 1], "energy_eV": -500870.7815224227, "stress_GPa": [[0.5165, 0.0206, 0.0933], [0.0206, 0.4153, 0.4012], [0.0933, 0.4012, -0.8324]], "total_site_moment_bohr_magnetons": 0.0, "start_made_by": "relaxation in the learned potential PET-OMat", "start_angstrom": {"symbols": ["Ru", "Ru", "Ru", "Ru", "Ru", "Ru", "Ru", "Ru", "Ru", "Ru", "Ru", "Ru", "Ru", "Ru", "Ru", "Ru", "Ru", "Ru", "Ru", "Ru", "Ru", "Ru", "Ru", "Ru", "Ru", "Ru", "Ru", "Ru", "Ru", "Ru", "Ru", "Ru", "Ru", "Ru", "Ru", "Ru", "Ru", "Ru", "Ru", "Ru", "Ru", "Ru", "Ru", "Ru", "Ru", "Ru", "Ru", "Ru", "Ru", "Ru", "Ru", "Ru", "Ru", "Ru", "Ru", "Ru", "Ru", "Ru", "Ru", "Ru", "Ru", "Ru", "Ru", "Ru", "Ru", "Ru", "Ru", "Ru", "Ru", "Ru", "Ru", "Ru", "Ru", "Ru", "Ru", "Ru", "Ru", "Ru", "Ru", "Ru", "Ru", "Ru", "Ir", "Ru"], "cell": [[6.75925, 2.341473, 0.0], [1.35185, 7.024419, 0.0], [0.225308, 2.809767, 25.827049]], "positions": [[0.811334, 3.270269, 22.640041], [6.216331, 4.830128, 20.563071], [2.172805, 5.630227, 22.65168], [0.866303, 4.813067, 20.582014], [3.518421, 7.954679, 22.651718], [2.146617, 7.246491, 20.563421], [4.845988, 10.303514, 22.651263], [3.496807, 9.498781, 20.488315], [4.854273, 5.610799, 22.683088], [3.483661, 4.835193, 20.533927], [6.218363, 7.940287, 22.645602], [4.89292, 7.14115, 20.546559], [7.550858, 10.306234, 22.646274], [6.168995, 9.487291, 20.592382], [0.583156, 0.470371, 1.09866], [7.56216, 11.867618, 24.769988], [1.928674, 2.818458, 1.09178], [0.810163, 4.83923, 24.778333], [3.282665, 5.157738, 1.097722], [2.154617, 7.18725, 24.77202], [4.632373, 7.503679, 1.108616], [3.505679, 9.519652, 24.755094], [4.639272, 2.812022, 1.110198], [3.508878, 4.835243, 24.773466], [5.984488, 5.151334, 1.093321], [4.860984, 7.178339, 24.762733], [7.329829, 7.499119, 1.094506], [6.207033, 9.517724, 24.77851], [1.97135, 7.50045, 5.290304], [7.344855, 9.058761, 3.235901], [1.919841, 2.865132, 5.28645], [0.579513, 2.036707, 3.228049], [3.279762, 5.169458, 5.353076], [1.930987, 4.398883, 3.201877], [4.664155, 7.538865, 5.323389], [3.292287, 6.708814, 3.192212], [4.648111, 2.775527, 5.320963], [3.280561, 2.05259, 3.231247], [5.957221, 5.125373, 5.285336], [4.6181, 4.373591, 3.193654], [7.27977, 7.521687, 5.328213], [5.978066, 6.714162, 3.232857], [1.639235, 4.980314, 16.138485], [6.782169, 7.105271, 18.211404], [4.160495, 4.000109, 16.134731], [2.613106, 3.789189, 18.231604], [8.047196, 10.006105, 16.1381], [6.501686, 9.829037, 18.196015], [3.779147, 6.666096, 16.147143], [2.26539, 6.375388, 18.236987], [6.288506, 5.646019, 16.1397], [4.740817, 5.472696, 18.28849], [3.381627, 9.346995, 16.104062], [0.507783, 2.076098, 18.251823], [5.891397, 8.349701, 16.138312], [4.362399, 8.141485, 18.222691], [1.661304, 4.980884, 11.859254], [6.857445, 7.105799, 14.014611], [4.165379, 3.987175, 11.850191], [2.619397, 3.763188, 14.016947], [8.020405, 9.999665, 11.866603], [6.48155, 9.786804, 14.019231], [3.770589, 6.652934, 11.852183], [2.232765, 6.427958, 14.014639], [6.285442, 5.657238, 11.864889], [4.740885, 5.435273, 14.028625], [2.039027, 2.302258, 11.858441], [0.493558, 2.08773, 14.004046], [5.899134, 8.329049, 11.870989], [4.350963, 8.107079, 14.022552], [1.716951, 4.961754, 7.620187], [6.87181, 7.111333, 9.766358], [4.147744, 4.024078, 7.611816], [2.623534, 3.743475, 9.731532], [7.99244, 10.018141, 7.682527], [5.111902, 2.745998, 9.771274], [3.732085, 6.601437, 7.623206], [2.22209, 6.424038, 9.724202], [6.311693, 5.660763, 7.681712], [4.739528, 5.433204, 9.728301], [2.030565, 2.245632, 7.674214], [0.492499, 2.080746, 9.740819], [5.915463, 8.320449, 7.59098], [4.365913, 8.08685, 9.764317]]}, "relaxed_by_dft_angstrom": {"symbols": ["Ru", "Ru", "Ru", "Ru", "Ru", "Ru", "Ru", "Ru", "Ru", "Ru", "Ru", "Ru", "Ru", "Ru", "Ru", "Ru", "Ru", "Ru", "Ru", "Ru", "Ru", "Ru", "Ru", "Ru", "Ru", "Ru", "Ru", "Ru", "Ru", "Ru", "Ru", "Ru", "Ru", "Ru", "Ru", "Ru", "Ru", "Ru", "Ru", "Ru", "Ru", "Ru", "Ru", "Ru", "Ru", "Ru", "Ru", "Ru", "Ru", "Ru", "Ru", "Ru", "Ru", "Ru", "Ru", "Ru", "Ru", "Ru", "Ru", "Ru", "Ru", "Ru", "Ru", "Ru", "Ru", "Ru", "Ru", "Ru", "Ru", "Ru", "Ru", "Ru", "Ru", "Ru", "Ru", "Ru", "Ru", "Ru", "Ru", "Ru", "Ru", "Ru", "Ir", "Ru"], "cell": [[6.75925, 2.341473, 0.0], [1.35185, 7.024419, 0.0], [0.225308, 2.809767, 25.827049]], "positions": [[0.802707, 3.265927, 22.636629], [6.197971, 4.82109, 20.558431], [2.163755, 5.625019, 22.649481], [0.86366, 4.806714, 20.568045], [3.513184, 7.951331, 22.650689], [2.141492, 7.244436, 20.568625], [4.842796, 10.296247, 22.652138], [3.479412, 9.497179, 20.495373], [4.849682, 5.609866, 22.685751], [3.481012, 4.829043, 20.543883], [6.211523, 7.933663, 22.644656], [4.877576, 7.142807, 20.543496], [7.543369, 10.300445, 22.645654], [6.160356, 9.481793, 20.59083], [0.580212, 0.464744, 1.09606], [7.558664, 11.861338, 24.767836], [1.926292, 2.814232, 1.091293], [0.807499, 4.83463, 24.778504], [3.278058, 5.153322, 1.096843], [2.149192, 7.183154, 24.768859], [4.629569, 7.497972, 1.104533], [3.50111, 9.514816, 24.754942], [4.635347, 2.806806, 1.109727], [3.50453, 4.830427, 24.770149], [5.980162, 5.146827, 1.088675], [4.85572, 7.174369, 24.76605], [7.328648, 7.493074, 1.096372], [6.203681, 9.514185, 24.775849], [1.963648, 7.497575, 5.28648], [7.340749, 9.053484, 3.232219], [1.916642, 2.849802, 5.280748], [0.576589, 2.029887, 3.223352], [3.270736, 5.163261, 5.349955], [1.926363, 4.39209, 3.203518], [4.66418, 7.532185, 5.318988], [3.287839, 6.70495, 3.194399], [4.643425, 2.777644, 5.336741], [3.282121, 2.044504, 3.228848], [5.962276, 5.119658, 5.283371], [4.614691, 4.371333, 3.197032], [7.271374, 7.516948, 5.327833], [5.973292, 6.708226, 3.230682], [1.644861, 4.981782, 16.138238], [6.793479, 7.114757, 18.214912], [4.166148, 4.004888, 16.138604], [2.618478, 3.795457, 18.242356], [8.051437, 10.010514, 16.141016], [6.513631, 9.840778, 18.200322], [3.785918, 6.66944, 16.147639], [2.271398, 6.383659, 18.224201], [6.294932, 5.65193, 16.141648], [4.750057, 5.467696, 18.287583], [3.39207, 9.350244, 16.104636], [0.525076, 2.077658, 18.246198], [5.898184, 8.354664, 16.137159], [4.366528, 8.136788, 18.226868], [1.662717, 4.983716, 11.86291], [6.862011, 7.10902, 14.017754], [4.168751, 3.992724, 11.854776], [2.624686, 3.7676, 14.017421], [8.02269, 10.006466, 11.869668], [6.488535, 9.790989, 14.019429], [3.77383, 6.658719, 11.852598], [2.238205, 6.433414, 14.012394], [6.290692, 5.662056, 11.863317], [4.744922, 5.439634, 14.027103], [2.04241, 2.305874, 11.859], [0.496578, 2.092559, 14.008928], [5.902557, 8.333089, 11.873646], [4.354491, 8.112829, 14.022916], [1.728573, 4.968897, 7.627389], [6.876394, 7.118232, 9.766222], [4.147974, 4.025714, 7.623467], [2.629465, 3.74987, 9.732618], [8.000436, 10.0231, 7.675441], [5.117485, 2.749332, 9.770002], [3.734122, 6.608141, 7.609119], [2.224989, 6.431685, 9.726287], [6.312164, 5.667157, 7.677429], [4.741951, 5.439648, 9.72938], [2.036256, 2.264872, 7.67978], [0.492688, 2.086544, 9.742928], [5.912258, 8.320047, 7.591389], [4.370114, 8.092135, 9.763789]]}}, {"cell": "Σ7(0001) twist boundary with one Ir", "site": "in place of one Ru, 0.0 Å from site 12, 12 neighbours at 2.63–2.85 Å and the next at 3.75", "energy_from_the_grain_eV": -0.065, "k_mesh": [5, 5, 1], "energy_eV": -500870.72495383205, "stress_GPa": [[0.5379, 0.0294, 0.2127], [0.0294, 0.4372, 0.5775], [0.2127, 0.5775, -0.8546]], "total_site_moment_bohr_magnetons": 0.0, "start_made_by": "relaxation in the learned potential PET-OMat", "start_angstrom": {"symbols": ["Ru", "Ru", "Ru", "Ru", "Ru", "Ru", "Ru", "Ru", "Ru", "Ru", "Ru", "Ru", "Ru", "Ru", "Ru", "Ru", "Ru", "Ru", "Ru", "Ru", "Ru", "Ru", "Ru", "Ru", "Ru", "Ru", "Ru", "Ru", "Ru", "Ru", "Ru", "Ru", "Ru", "Ru", "Ru", "Ru", "Ru", "Ru", "Ru", "Ru", "Ru", "Ru", "Ru", "Ru", "Ru", "Ru", "Ru", "Ru", "Ru", "Ru", "Ru", "Ir", "Ru", "Ru", "Ru", "Ru", "Ru", "Ru", "Ru", "Ru", "Ru", "Ru", "Ru", "Ru", "Ru", "Ru", "Ru", "Ru", "Ru", "Ru", "Ru", "Ru", "Ru", "Ru", "Ru", "Ru", "Ru", "Ru", "Ru", "Ru", "Ru", "Ru", "Ru", "Ru"], "cell": [[6.75925, 2.341473, 0.0], [1.35185, 7.024419, 0.0], [0.225308, 2.809767, 25.827049]], "positions": [[0.877325, 3.217077, 22.639372], [6.262064, 4.777617, 20.572476], [2.239777, 5.57338, 22.647856], [0.953344, 4.752117, 20.558171], [3.596748, 7.902727, 22.66461], [2.232094, 7.181485, 20.580611], [4.9225, 10.23889, 22.650849], [3.567721, 9.469621, 20.503846], [4.928287, 5.565592, 22.689805], [3.550144, 4.761462, 20.566042], [6.290616, 7.88185, 22.655151], [4.958868, 7.100144, 20.534022], [7.627959, 10.250951, 22.648667], [6.25868, 9.427429, 20.596495], [0.657659, 0.41533, 1.103032], [7.635197, 11.812359, 24.774915], [2.006638, 2.764585, 1.09499], [0.885722, 4.783614, 24.780192], [3.357369, 5.10303, 1.104866], [2.230137, 7.132124, 24.778383], [4.70874, 7.448408, 1.107064], [3.578292, 9.4667, 24.758668], [4.714528, 2.759801, 1.117025], [3.58325, 4.779985, 24.773148], [6.061716, 5.095901, 1.098328], [4.935354, 7.12499, 24.770221], [7.405501, 7.444125, 1.097234], [6.284508, 9.462314, 24.782204], [2.03866, 7.447733, 5.300803], [7.416856, 9.007006, 3.239059], [2.024771, 2.803297, 5.282636], [0.66259, 1.978145, 3.22857], [3.340417, 5.126617, 5.348699], [2.002838, 4.346405, 3.215136], [4.742054, 7.474683, 5.32115], [3.366493, 6.659367, 3.189559], [4.729954, 2.746861, 5.361136], [3.366654, 1.992621, 3.229977], [6.051413, 5.050694, 5.293277], [4.695706, 4.323389, 3.205148], [7.340028, 7.474266, 5.331826], [6.052947, 6.655396, 3.233032], [1.566903, 5.030653, 16.120623], [6.724836, 7.179401, 18.217153], [4.078659, 4.053152, 16.120589], [2.524546, 3.834363, 18.25344], [7.967721, 10.061071, 16.133866], [6.418235, 9.875672, 18.188706], [3.703698, 6.717197, 16.137738], [2.160226, 6.455404, 18.208578], [6.221974, 5.708495, 16.13889], [4.689859, 5.518508, 18.29557], [3.318311, 9.403001, 16.103205], [0.457081, 2.122873, 18.230501], [5.816672, 8.404172, 16.129672], [4.295242, 8.179522, 18.232912], [1.58551, 5.03715, 11.857899], [6.781999, 7.160342, 14.009729], [4.090314, 4.039304, 11.847665], [2.544904, 3.815518, 14.008788], [7.946408, 10.055156, 11.864378], [6.405698, 9.842013, 14.014682], [3.696535, 6.707943, 11.845332], [2.158052, 6.484724, 14.009981], [6.208472, 5.712674, 11.859801], [4.668864, 5.489681, 14.022246], [1.960494, 2.356366, 11.853363], [0.420279, 2.143887, 14.002411], [5.822218, 8.382268, 11.861428], [4.274719, 8.15944, 14.018897], [1.652994, 5.025641, 7.639286], [6.798754, 7.167994, 9.750823], [4.071154, 4.043221, 7.63055], [2.548169, 3.794822, 9.731671], [7.908552, 10.070236, 7.654146], [5.04225, 2.79515, 9.765688], [3.665605, 6.668173, 7.595736], [2.145789, 6.488303, 9.722033], [6.203823, 5.74251, 7.665847], [4.660659, 5.485877, 9.723853], [1.951777, 2.301575, 7.67634], [0.403348, 2.137179, 9.730416], [5.838755, 8.360058, 7.612579], [4.288968, 8.14054, 9.746786]]}, "relaxed_by_dft_angstrom": {"symbols": ["Ru", "Ru", "Ru", "Ru", "Ru", "Ru", "Ru", "Ru", "Ru", "Ru", "Ru", "Ru", "Ru", "Ru", "Ru", "Ru", "Ru", "Ru", "Ru", "Ru", "Ru", "Ru", "Ru", "Ru", "Ru", "Ru", "Ru", "Ru", "Ru", "Ru", "Ru", "Ru", "Ru", "Ru", "Ru", "Ru", "Ru", "Ru", "Ru", "Ru", "Ru", "Ru", "Ru", "Ru", "Ru", "Ru", "Ru", "Ru", "Ru", "Ru", "Ru", "Ir", "Ru", "Ru", "Ru", "Ru", "Ru", "Ru", "Ru", "Ru", "Ru", "Ru", "Ru", "Ru", "Ru", "Ru", "Ru", "Ru", "Ru", "Ru", "Ru", "Ru", "Ru", "Ru", "Ru", "Ru", "Ru", "Ru", "Ru", "Ru", "Ru", "Ru", "Ru", "Ru"], "cell": [[6.75925, 2.341473, 0.0], [1.35185, 7.024419, 0.0], [0.225308, 2.809767, 25.827049]], "positions": [[0.872782, 3.213593, 22.637825], [6.253062, 4.769572, 20.569927], [2.236132, 5.568809, 22.649298], [0.948077, 4.748815, 20.558031], [3.593715, 7.901134, 22.664747], [2.228414, 7.172025, 20.586405], [4.920094, 10.233325, 22.649445], [3.557826, 9.466767, 20.505923], [4.925064, 5.563204, 22.691022], [3.545954, 4.757506, 20.567376], [6.286677, 7.877912, 22.6563], [4.950879, 7.097431, 20.532924], [7.622867, 10.246887, 22.648326], [6.254236, 9.420459, 20.593131], [0.657599, 0.41484, 1.102134], [7.633484, 11.809916, 24.774892], [2.006474, 2.764384, 1.094637], [0.884232, 4.781534, 24.781663], [3.356691, 5.103246, 1.10472], [2.227358, 7.131043, 24.77786], [4.708141, 7.447661, 1.105919], [3.576206, 9.464873, 24.758653], [4.714141, 2.759431, 1.116811], [3.581352, 4.778228, 24.773123], [6.060756, 5.096225, 1.097294], [4.932968, 7.123304, 24.771941], [7.405396, 7.443894, 1.097647], [6.282837, 9.46093, 24.781985], [2.037435, 7.450276, 5.300597], [7.4169, 9.008581, 3.237854], [2.026105, 2.805849, 5.282402], [0.663121, 1.979273, 3.228204], [3.34049, 5.127438, 5.347879], [2.002689, 4.347296, 3.214159], [4.742825, 7.474502, 5.322114], [3.366139, 6.661019, 3.190844], [4.729323, 2.748657, 5.365525], [3.367049, 1.992955, 3.230007], [6.052167, 5.055075, 5.291187], [4.695074, 4.324281, 3.205573], [7.340349, 7.477245, 5.327727], [6.052258, 6.656957, 3.232512], [1.569753, 5.033484, 16.119727], [6.73077, 7.188112, 18.217682], [4.08161, 4.057628, 16.122371], [2.524658, 3.839961, 18.255649], [7.969863, 10.065912, 16.1315], [6.426851, 9.884996, 18.18965], [3.708774, 6.719384, 16.139492], [2.159604, 6.464865, 18.202434], [6.223559, 5.712585, 16.139508], [4.695484, 5.520056, 18.300529], [3.32282, 9.40581, 16.103169], [0.462635, 2.129378, 18.225662], [5.819845, 8.409928, 16.129481], [4.297457, 8.183639, 18.234583], [1.585915, 5.036684, 11.858617], [6.78453, 7.161552, 14.010431], [4.091119, 4.039675, 11.848978], [2.546496, 3.816705, 14.008068], [7.947121, 10.054951, 11.865187], [6.407117, 9.84376, 14.01392], [3.698102, 6.707658, 11.844999], [2.160539, 6.487641, 14.00824], [6.210136, 5.712927, 11.859405], [4.670283, 5.491572, 14.021285], [1.962165, 2.355867, 11.85349], [0.422459, 2.145927, 14.003801], [5.823951, 8.381871, 11.863016], [4.275601, 8.161711, 14.019292], [1.654526, 5.02392, 7.640704], [6.799429, 7.166313, 9.749416], [4.071314, 4.040393, 7.632964], [2.549754, 3.792339, 9.730577], [7.91241, 10.065677, 7.653875], [5.043383, 2.793201, 9.765412], [3.667561, 6.664273, 7.592704], [2.147015, 6.487518, 9.722427], [6.203829, 5.739257, 7.665573], [4.660873, 5.48419, 9.724659], [1.95269, 2.301262, 7.675311], [0.40415, 2.13553, 9.73129], [5.839604, 8.357277, 7.613859], [4.290055, 8.139583, 9.746574]]}}, {"cell": "Σ7(0001) twist boundary with one Ir", "site": "in place of one Ru, 0.1 Å from site 2, 10 neighbours at 2.46–2.74 Å and the next at 3.46", "energy_from_the_grain_eV": -0.051, "k_mesh": [5, 5, 1], "energy_eV": -500870.7100180864, "stress_GPa": [[0.5203, 0.0127, -0.0072], [0.0127, 0.4169, 0.3007], [-0.0072, 0.3007, -0.9638]], "total_site_moment_bohr_magnetons": 0.0, "start_made_by": "relaxation in the learned potential PET-OMat", "start_angstrom": {"symbols": ["Ru", "Ru", "Ru", "Ru", "Ru", "Ru", "Ru", "Ru", "Ru", "Ru", "Ru", "Ru", "Ru", "Ru", "Ru", "Ru", "Ru", "Ru", "Ru", "Ru", "Ru", "Ru", "Ru", "Ru", "Ru", "Ru", "Ru", "Ru", "Ru", "Ru", "Ru", "Ru", "Ru", "Ru", "Ru", "Ru", "Ru", "Ru", "Ru", "Ru", "Ru", "Ru", "Ru", "Ru", "Ru", "Ru", "Ru", "Ru", "Ru", "Ru", "Ru", "Ru", "Ru", "Ru", "Ru", "Ru", "Ru", "Ru", "Ru", "Ru", "Ru", "Ru", "Ru", "Ru", "Ru", "Ru", "Ru", "Ru", "Ru", "Ru", "Ru", "Ru", "Ru", "Ru", "Ru", "Ru", "Ru", "Ru", "Ru", "Ru", "Ir", "Ru", "Ru", "Ru"], "cell": [[6.75925, 2.341473, 0.0], [1.35185, 7.024419, 0.0], [0.225308, 2.809767, 25.827049]], "positions": [[0.857893, 3.099448, 22.638115], [6.233919, 4.651283, 20.554246], [2.230695, 5.4514, 22.644124], [0.946618, 4.630297, 20.569667], [3.582176, 7.799802, 22.66458], [2.228813, 7.038385, 20.600794], [4.916353, 10.124281, 22.638685], [3.551831, 9.386194, 20.491854], [4.923036, 5.457914, 22.681477], [3.559559, 4.661828, 20.552843], [6.277735, 7.769511, 22.66029], [4.930645, 7.017503, 20.532052], [7.607032, 10.133899, 22.642833], [6.241673, 9.29624, 20.571188], [0.643368, 0.302107, 1.102182], [7.621232, 11.698914, 24.772913], [1.993215, 2.65246, 1.08858], [0.87286, 4.669525, 24.778617], [3.341436, 4.994137, 1.102], [2.216346, 7.019919, 24.775199], [4.695808, 7.33814, 1.099475], [3.56464, 9.358008, 24.755409], [4.69976, 2.652768, 1.110058], [3.572975, 4.66848, 24.765176], [6.046937, 4.98618, 1.093123], [4.919645, 7.014453, 24.765816], [7.392115, 7.332963, 1.094021], [6.271091, 9.351063, 24.774617], [2.00545, 7.323942, 5.304666], [7.39696, 8.895404, 3.235196], [2.000458, 2.672553, 5.250809], [0.635326, 1.862216, 3.219923], [3.306734, 5.038699, 5.335868], [1.984973, 4.235356, 3.217195], [4.74704, 7.374301, 5.31758], [3.357051, 6.557028, 3.193272], [4.71042, 2.66685, 5.334349], [3.359092, 1.880829, 3.219535], [6.040286, 4.936869, 5.309721], [4.68345, 4.224309, 3.202267], [7.34567, 7.354983, 5.336531], [6.041523, 6.542681, 3.220432], [1.57865, 5.142109, 16.133478], [6.723795, 7.289014, 18.246064], [4.086403, 4.162025, 16.12876], [2.515317, 3.927301, 18.259313], [7.973684, 10.180024, 16.1394], [6.446791, 10.033575, 18.216801], [3.725814, 6.826024, 16.141476], [2.184583, 6.579233, 18.190309], [6.227596, 5.828758, 16.15211], [4.695857, 5.615872, 18.279941], [3.339084, 9.508492, 16.104168], [0.453385, 2.259544, 18.210281], [5.835595, 8.525236, 16.142607], [4.319793, 8.258381, 18.235305], [1.599681, 5.14978, 11.866006], [6.79587, 7.274568, 14.018278], [4.10701, 4.148247, 11.849524], [2.556612, 3.928336, 14.013483], [7.959347, 10.167369, 11.870525], [6.419434, 9.954246, 14.019059], [3.713221, 6.817201, 11.853503], [2.17117, 6.596685, 14.013271], [6.221999, 5.822848, 11.863279], [4.682848, 5.598907, 14.029215], [1.9767, 2.468216, 11.861891], [0.433843, 2.25699, 14.010396], [5.837098, 8.490515, 11.863025], [4.293234, 8.269952, 14.020663], [1.658216, 5.150058, 7.647548], [6.815078, 7.27078, 9.757098], [4.11256, 4.135334, 7.622221], [2.569994, 3.924964, 9.752128], [7.918127, 10.189529, 7.641726], [5.064174, 2.897451, 9.763055], [3.684014, 6.756124, 7.610081], [2.15679, 6.600742, 9.738006], [6.212171, 5.845374, 7.640213], [4.679082, 5.591782, 9.72618], [1.977632, 2.442804, 7.689282], [0.409211, 2.246855, 9.747979], [5.84189, 8.437438, 7.621896], [4.304034, 8.239487, 9.755345]]}, "relaxed_by_dft_angstrom": {"symbols": ["Ru", "Ru", "Ru", "Ru", "Ru", "Ru", "Ru", "Ru", "Ru", "Ru", "Ru", "Ru", "Ru", "Ru", "Ru", "Ru", "Ru", "Ru", "Ru", "Ru", "Ru", "Ru", "Ru", "Ru", "Ru", "Ru", "Ru", "Ru", "Ru", "Ru", "Ru", "Ru", "Ru", "Ru", "Ru", "Ru", "Ru", "Ru", "Ru", "Ru", "Ru", "Ru", "Ru", "Ru", "Ru", "Ru", "Ru", "Ru", "Ru", "Ru", "Ru", "Ru", "Ru", "Ru", "Ru", "Ru", "Ru", "Ru", "Ru", "Ru", "Ru", "Ru", "Ru", "Ru", "Ru", "Ru", "Ru", "Ru", "Ru", "Ru", "Ru", "Ru", "Ru", "Ru", "Ru", "Ru", "Ru", "Ru", "Ru", "Ru", "Ir", "Ru", "Ru", "Ru"], "cell": [[6.75925, 2.341473, 0.0], [1.35185, 7.024419, 0.0], [0.225308, 2.809767, 25.827049]], "positions": [[0.864633, 3.12556, 22.63836], [6.240303, 4.684037, 20.563439], [2.233541, 5.479205, 22.64016], [0.948061, 4.660796, 20.55495], [3.586835, 7.8172, 22.66158], [2.229272, 7.082535, 20.587927], [4.916617, 10.147234, 22.639073], [3.561113, 9.403012, 20.499948], [4.921371, 5.477497, 22.682576], [3.559286, 4.676508, 20.551741], [6.28193, 7.790961, 22.658308], [4.946095, 7.033589, 20.52752], [7.61493, 10.156952, 22.643492], [6.245934, 9.331267, 20.582115], [0.646541, 0.318068, 1.097419], [7.624819, 11.716111, 24.769764], [1.995279, 2.667394, 1.086133], [0.874978, 4.688044, 24.774598], [3.343573, 5.007718, 1.09943], [2.218654, 7.038583, 24.774275], [4.699173, 7.352054, 1.098632], [3.568055, 9.374806, 24.754938], [4.702834, 2.666767, 1.110983], [3.575372, 4.68634, 24.76672], [6.049349, 5.001389, 1.094206], [4.92337, 7.031262, 24.765136], [7.394688, 7.347094, 1.093601], [6.274118, 9.368007, 24.772857], [2.008384, 7.344718, 5.295573], [7.401066, 8.910165, 3.236535], [2.000238, 2.686425, 5.246906], [0.641928, 1.877818, 3.216405], [3.31811, 5.048448, 5.341132], [1.989577, 4.249948, 3.215724], [4.743453, 7.378555, 5.311528], [3.357223, 6.566795, 3.190948], [4.721718, 2.674265, 5.349972], [3.359148, 1.894247, 3.216399], [6.039599, 4.954744, 5.297237], [4.683063, 4.234646, 3.201675], [7.341618, 7.376605, 5.326245], [6.042068, 6.55795, 3.220474], [1.575566, 5.119142, 16.130594], [6.716209, 7.261964, 18.235709], [4.082885, 4.144094, 16.130195], [2.522662, 3.907758, 18.259141], [7.973366, 10.154315, 16.142441], [6.433798, 9.995571, 18.205633], [3.717813, 6.804443, 16.145545], [2.175526, 6.543403, 18.201776], [6.225499, 5.803262, 16.152854], [4.701817, 5.596932, 18.281553], [3.333646, 9.489799, 16.10538], [0.452075, 2.225605, 18.218351], [5.828612, 8.49878, 16.143082], [4.312432, 8.241121, 18.240827], [1.595581, 5.134611, 11.86542], [6.791638, 7.257349, 14.018072], [4.104912, 4.133893, 11.853653], [2.553913, 3.910169, 14.014115], [7.956928, 10.153256, 11.871908], [6.416077, 9.937193, 14.019833], [3.710192, 6.80036, 11.854001], [2.167182, 6.578934, 14.012512], [6.218578, 5.80744, 11.863242], [4.678879, 5.580821, 14.030364], [1.972374, 2.453004, 11.863319], [0.429858, 2.238841, 14.011617], [5.833782, 8.474337, 11.868065], [4.288736, 8.25145, 14.021613], [1.655509, 5.134402, 7.652611], [6.811485, 7.261758, 9.758708], [4.10573, 4.131798, 7.636435], [2.567617, 3.904619, 9.753463], [7.914616, 10.16932, 7.644778], [5.059669, 2.884365, 9.764935], [3.684141, 6.746958, 7.597859], [2.155529, 6.589044, 9.736012], [6.212369, 5.831064, 7.657659], [4.676041, 5.578886, 9.72579], [1.975496, 2.4302, 7.693517], [0.407861, 2.23196, 9.747472], [5.844825, 8.426377, 7.618225], [4.301883, 8.227371, 9.757253]]}}], "run_times": ["r²SCAN lattice constants in the DFT code (2 atoms): 54 s on 16 vCPUs (Intel Xeon).", "r²SCAN equation of state in the DFT code (2 atoms): 19 s on 16 vCPUs (AMD EPYC).", "vibrations with the learned potential PET-OMat (96 atoms): 56 s on 16 vCPUs (AMD EPYC).", "search for sites, and vibrations, with the learned potential PET-OMat, 4 runs (80 to 96 atoms): 74 to 183 s each on 16 vCPUs (AMD EPYC).", "r²SCAN relaxation, 14 runs (80 to 96 atoms): 39 to 379 s each on 16 vCPUs (AMD EPYC, Intel Xeon).", "search for the boundary's structure with the learned potential PET-OMat, 3 runs (80 to 88 atoms): 65 to 67 s each on 16 vCPUs (AMD EPYC)."]}